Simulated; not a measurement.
{"defect": "C in place of O", "passivant": "H", "place": "2.3 Å into the amorphous Al₂O₃ from interface 1, amorphous InGaZnO₄ under amorphous Al₂O₃", "stack": "amorphous Al₂O₃ on amorphous InGaZnO₄", "series": ["H beside an impurity on one O site of amorphous Al₂O₃ (at O122) in a stack of amorphous Al₂O₃ on amorphous InGaZnO₄, by the impurity"], "model": "The clean cell has 270 atoms and is 11.0 × 11.0 Å in the plane. It repeats 14 Å of amorphous InGaZnO₄ and 11 Å of amorphous Al₂O₃, with no vacuum. The periodic stack has 14 Å of amorphous InGaZnO₄ and 11 Å of amorphous Al₂O₃, with two abrupt interfaces and no hydrogen. Both glasses were melted and quenched together, with walls to keep their cations from mixing, on the learned potential NEP89, and then annealed on the learned potential PET-MAD, while a restraint kept the layers from polarising along the normal. This one was chosen from 8 that r²SCAN relaxed, by their energies, gaps, built-in fields and odd coordinations. r²SCAN aged it by keeping whichever of 630 local disturbances lowered it, and relaxed its atoms and its period at a fixed area. The disorder of so small a cell leaves a built-in field of about 0.4 V/nm in the amorphous InGaZnO₄, in r²SCAN. It is one model of many possible local structures.", "method": "Plane-wave PAW DFT in our DFT code, with waves that fade out about a cutoff of 510 eV and end at 561, the one k-point (¼, ¼, ¼) and 0.01 eV of Gaussian smearing. The meta-GGA r²SCAN and the screened hybrid HSE06 each relaxed all the atoms, at a fixed lattice. The learned potential PET-MAD, which knows no charge, relaxed 146 starts of the bare defect and 196 with the passivant, and proposed their forms. Rough neutral single points, and then the relaxed states' orbitals, suggested which charges could be stable with the Fermi level between about 0.0 and 4.2 eV on HSE06's scale below. No charge past ±4 was tried, nor past ±2 in a cell that differs from the clean one only by an O atom or an added H. This case is an exception, as its search went on to +7. r²SCAN relaxed the likeliest forms, and any that were built by rule, with the charge +6, +5, +4, +3, +2, +1, 0, −1 or −2 when bare and +7, +5, +4, +3, +2, +1, 0, −1 or −3 with the passivant. In each charge that the bare defect or the passivated one held, it also relaxed any new form among the lowest two that another learned potential found from those forms and 32 or more distortions. For the bare and the passivated defect that search had two rounds, whose starts and forms are counted together, repeats included. The second had more and other distortions, and handed up to twice as many forms to r²SCAN. The search also started again from lower forms that other searches of this cell had reached. The bare defect's new moves were then tried in the passivated cell too. After that, each cell was started from the other's stable states, with the passivant taken out or put in as ions. In the end, in the model of the images, one Gaussian and its dipole were replaced, unless that gave a lower energy, by three Gaussian charges of either sign, at the defect's centre and 4 Å above and below it, which add up to its own and are fitted to the far atoms' potential. The forms were then ranked again. HSE06 relaxed the lowest of them, and further starts. Each charge's lowest state was then solved again with a free spin and a search for lower electronic states. A charge counts only if it stays at the defect, and its periodic images are removed by this study's own solution of Komsa and Pasquarello's model for layered dielectrics. The single points are only of the charges that HSE06 holds. So small a cell can't show a shallow level. A layer's band edges are calculated apart, in the same functional on a k-mesh, and lined up by the potential at its inner atoms. They are the bulk material's, and lack a thin layer's confinement, though a monolayer's are those of the lone sheet. A crystal's have r²SCAN's shift from spin–orbit coupling, which nothing else has, and a glass's lie in the tails of its bands. No energy has vibrations or temperature.", "known_errors": "Against 10 measured activation energies of H₂'s reaction with dangling bonds and of the H's loss, with zero-point terms, HSE06 was 0.35 eV off on average (16% of their size). That missed our marks, but beat predicting no change between like cases. The others' mean misses were: HISS 0.36 eV (17%), r²SCAN 0.39 eV (18%). At the Si and Ge of a channel, its barriers counted from H₂ in the gas were on average 0.33 eV too low (21%), and its energies to free an H atom 0.48 eV too high (18%). Some of the measured barriers count from H₂ dissolved in the oxide, which could move that first error by 0.1 eV (6%) either way. Those are all in Si, SiGe, SiC or SiO₂, and no other material's, passivant's or step's energy was checked. r²SCAN's anharmonic X–H stretches were on average 2.6% from 12 measured ones, some of them on free surfaces. That failed our check, as it did no better between like cases than predicting no change. Against 10 measured levels of dangling bonds at Si and SiC under SiO₂, HSE06 was 0.58 eV off on average (28% of the gap). That failed our check, as it did no better between like cases than predicting no change. On Si its +1/0 levels were on average 0.31 eV too low (28%), and its 0/−1 levels 0.13 eV too high (12%). On SiC those of a C adatom over a second-layer C, which may not be the measured centre, were 2.01 eV too high (62%). Against 46 measured levels of main-group defects in bulk crystals, placed in the middle of such stacks' channels, HSE06 gave a value for 43, and was 0.13 eV off on average (7% of the gap). That missed our marks, but beat predicting no change between like cases. Against 24 measured levels of transition metals placed likewise, HSE06 was 0.18 eV off on average (13% of the gap). That passed our check. Against 9 measured levels in insulators, which are less surely assigned, HSE06 gave a value for 7, and was 0.54 eV off on average (8% of the insulator's calculated gap), mostly too low. That missed our marks, but beat predicting no change between like cases. Against 36 measured valence offsets at insulators, HSE06 was 0.73 eV off on average (36% of their size), mostly too low. That missed our marks, but beat predicting no change between like cases. HSE06's isotropic hyperfine couplings were a median of 22% from 9 measured ones. That missed our marks, but beat predicting no change between like cases. This stack's HSE06 barrier for holes from amorphous InGaZnO₄ into amorphous Al₂O₃, as a mean over its interfaces, is 1.21 eV (127%) under one laboratory's measurement, and has the opposite sign, so which side's band edge is the higher is probably wrong here. A 4×4 k-mesh moved r²SCAN's formation energies of seven defects by up to 0.03 eV (about 1%) in a stack on Si that is 12 Å wide, and a Si vacancy's by 0.18 eV (about 5%) in one of 11 Å. The search for forms had one round unless the method says two, and it can miss a lower one, above all in a glass. After one round, a harder search put some charge over 0.1 eV lower in r²SCAN in 18 of 70 random defects, by 0.55 eV on average (19% of those formation energies) and up to 1.3. After two, a third round did so in 8 of 50 others, by 0.47 eV on average (23% of those formation energies) and up to 1.0. A state with fewer than two unpaired electrons had our DFT code's light search for lower electronic states, and its standard one lowered none of 180 such states. In 139 defects, VASP's r²SCAN levels on the same structures differed by 0.02 eV on average (0.8% of the first layer's HSE06 gap). In 73 cases drawn at random, a wider search from another seed found a passivated form over 0.1 eV lower in r²SCAN for 21, by up to 3.44 eV (74% of its binding energy). In 69 cases, VASP's r²SCAN binding energy on the same structures differed by 0.03 eV on average (0.5%).", "notes": ["In HSE06's charge +7 and +5 the passivant isn't bonded to C271, as it is in the rest. A level between the two sorts moves the passivant, which may have a barrier.", "The lone interstitial: In HSE06's charge +1 it brings the new bonds Ga9–O96, In21–O72, In39–O117 and O251–H271.", "Where a charge has rebonded, that goes into its binding and reaction energies too.", "In HSE06 the valence band of amorphous Al₂O₃ reaches into the gap of amorphous InGaZnO₄, to 0.31 eV, so a level or a Fermi level under that lies in that band.", "At a level outside the gap of amorphous InGaZnO₄, one of the two charges would in time give its carrier to those bands. It stays at the defect here, since this thin cell's gap is wider or its own atoms hold it.", "Bare: In HSE06's charge +5 every held start rebonded, so that the defect left the site at which it was made, or spread into the glass. A level to a charge that stayed includes that rearrangement, which needn't be undone when the carrier returns.", "Bare: In HSE06 these atoms have left their sites in the clean stack, by up to 3.0 Å: in charge +6, In25, Al178, O225 and O229; in charge +4, C271, Zn47, Al178, O216 and O225; in charge +3 and +2, C271, Al178 and O225; in charge +1 and 0, C271 and Al178; in charge −1 and −2, Al178. The energies and levels of such a charge include that rearrangement.", "Bare: In HSE06's charge +4 and 0 the stack has rebonded well beyond the defect, and an atom over 5 Å away has moved by over 1 Å. Its energy and levels include that rearrangement.", "Bare: In HSE06 the far atoms' potential fits the model of charge +6, +5 and +4 poorly, so its correction is less sure.", "Bare: The defect may have further levels in its own layer's wider gap, since a charge whose orbital lies in the bands of amorphous InGaZnO₄ can't be kept on it here.", "Bare: In charge +6 it lies 1.1 Å into the amorphous Al₂O₃ from interface 1, amorphous InGaZnO₄ under amorphous Al₂O₃.", "Bare: In charge +4 it lies 0.5 Å into the amorphous InGaZnO₄ from interface 1, amorphous InGaZnO₄ under amorphous Al₂O₃.", "With the passivant: In HSE06 these atoms have left their sites in the clean stack, by up to 2.9 Å: in charge +7, C271, In25, O84, O130, Al178 and O225; in charge +5, C271, Zn47, O84, Al178, O216 and O225; in charge +4 and +3, O106, Al178 and O225; in charge +2 and +1, Al178 and O225; in charge 0 and −1, Al178. The energies and levels of such a charge include that rearrangement.", "With the passivant: In HSE06's charge +7, +5 and +4 the stack has rebonded well beyond the defect, and an atom over 5 Å away has moved by over 1 Å. Its energy and levels include that rearrangement.", "With the passivant: In HSE06 the far atoms' potential fits the model of charge +7 and +5 poorly, so its correction is less sure.", "With the passivant: The defect may have further levels in its own layer's wider gap, since a charge whose orbital lies in the bands of amorphous InGaZnO₄ can't be kept on it here.", "With the passivant: A level within about 1 eV of an edge of amorphous Al₂O₃ may be that of a carrier which the glass traps by itself, beside the defect.", "With the passivant: In charge +5 it lies 1.1 Å into the amorphous InGaZnO₄ from interface 1, amorphous InGaZnO₄ under amorphous Al₂O₃."], "conventions": "Edges, levels and orbitals count from each functional's own valence edge of amorphous InGaZnO₄, where that layer comes nearest to the bare defect, though a lone interstitial inside that layer counts from the edge at its own place. A built-in field makes that edge vary with depth, which moves any energy that changes the charge. A binding energy is what it takes to remove the passivant, and a reaction energy is negative where passivation gives energy off. An energy at an edge or at mid-gap has the Fermi level there in amorphous InGaZnO₄, and each defect in its lowest held charge. Atoms keep their numbers in the clean stack, added ones follow those, and z runs across the layers. Each near atom is at its periodic image nearest the defect, so a bond may cross the cell's edge. An IAO charge is an atom's charge in our DFT code's intrinsic atomic orbitals.", "band_edges_eV": {"HSE06": {"amorphous InGaZnO₄": {"valence": 0.0, "conduction": 2.62}, "amorphous Al₂O₃": {"valence": 0.31, "conduction": 5.75}}, "HISS": {"amorphous InGaZnO₄": {"valence": 0.0, "conduction": 3.55}, "amorphous Al₂O₃": {"valence": 0.24, "conduction": 6.75}}, "TASK": {"amorphous InGaZnO₄": {"valence": 0.0, "conduction": 2.47}, "amorphous Al₂O₃": {"valence": 0.2, "conduction": 6.32}}, "r²SCAN": {"amorphous InGaZnO₄": {"valence": 0.0, "conduction": 1.51}, "amorphous Al₂O₃": {"valence": 0.28, "conduction": 4.65}}}, "binding_energy_eV": {"against a free H atom": {"with both in charge +5": {"HSE06": 4.71, "HISS": 4.79}, "with both in charge +4": {"HSE06": 1.01, "HISS": 1.11, "r²SCAN": 1.03}, "with both in charge +3": {"HSE06": 3.4, "HISS": 3.61, "r²SCAN": 3.32}, "with both in charge +2": {"HSE06": 2.69, "HISS": 2.81, "r²SCAN": 2.84}, "with both in charge +1": {"HSE06": 3.56, "HISS": 3.65, "r²SCAN": 3.56}, "with both in charge 0": {"HSE06": 3.15, "HISS": 3.39, "r²SCAN": 3.45}, "with both in charge −1": {"HSE06": 3.89, "HISS": 3.88, "r²SCAN": 3.87}, "at the valence edge": {"HSE06": 3.93, "HISS": 4.35, "r²SCAN": 3.19}, "at mid-gap": {"HSE06": 2.93, "HISS": 2.66, "r²SCAN": 2.99}, "at the conduction edge": {"HSE06": 2.22, "HISS": 3.88, "r²SCAN": 2.23}}, "against interstitial H, as found at one place 5.2 Å into the amorphous Al₂O₃": {"at the valence edge, where HSE06 gives that the charge +1": {"HSE06": -1.24, "r²SCAN": -1.1}, "at mid-gap, where HSE06 gives that the charge +1": {"HSE06": -0.93, "r²SCAN": -0.54}, "at the conduction edge, where HSE06 gives that the charge +1": {"HSE06": -0.33, "r²SCAN": -0.54}}}, "reaction_energy_at_mid-gap_eV": {"exchanging atoms with H₂ molecules": {"HSE06": -0.67, "HISS": -0.4, "r²SCAN": -0.65}}, "effect on the gap of amorphous InGaZnO₄": {"bare, it has a deep level in the gap; with the passivant, it has a deep level in the gap": ["HSE06", "HISS", "TASK", "r²SCAN"]}, "lowest_held_charges_as_the_Fermi_level_rises_through_that_gap": {"bare": {"HSE06": ["+6", "+4"], "HISS": ["+6", "+4", "+2", "−1"], "TASK": ["+6", "+4", "+2", "−1"], "r²SCAN": ["+6", "+4"]}, "passivated": {"HSE06": ["+7", "+5", "−1"], "HISS": ["+7", "+5", "+3", "−1"], "TASK": ["+7", "+5", "+2", "−1"], "r²SCAN": ["+7", "+5"]}}, "charge_transition_levels_eV": {"bare": {"+6/+5, which are never the lowest together in HSE06": {"HSE06": 3.09, "HISS": 3.9, "TASK": 1.97}, "+6/+4": {"HSE06": 1.53, "HISS": 2.18, "TASK": 0.35, "r²SCAN": 0.39}, "+5/+4, which are never the lowest together in HSE06": {"HSE06": -0.02, "HISS": 0.46, "TASK": -1.27}, "+4/+3, which are never the lowest together in HSE06": {"HSE06": 3.93, "HISS": 4.56, "TASK": 2.8, "r²SCAN": 2.97}, "+4/+2": {"HSE06": 2.9, "HISS": 3.49, "TASK": 2.01, "r²SCAN": 2.01}, "+3/+2, which are never the lowest together in HSE06": {"HSE06": 1.87, "HISS": 2.43, "TASK": 1.22, "r²SCAN": 1.05}, "+2/+1, which are never the lowest together in HSE06": {"HSE06": 3.51, "HISS": 4.12, "TASK": 2.56, "r²SCAN": 2.49}, "+2/−1": {"HSE06": 2.99, "HISS": 3.53, "TASK": 2.07, "r²SCAN": 2.03}, "+1/0, which are never the lowest together in HSE06": {"HSE06": 2.88, "HISS": 3.54, "TASK": 2.03, "r²SCAN": 2.0}, "0/−1, which are never the lowest together in HSE06": {"HSE06": 2.59, "HISS": 2.93, "TASK": 1.63, "r²SCAN": 1.6}, "−1/−2": {"HSE06": 3.39, "HISS": 4.05, "TASK": 2.75, "r²SCAN": 2.63}}, "passivated": {"+7/+5": {"HSE06": 1.16, "HISS": 1.74, "TASK": 0.16, "r²SCAN": 0.11}, "+5/+4, which are never the lowest together in HSE06": {"HSE06": 3.68, "HISS": 4.14, "TASK": 2.7, "r²SCAN": 2.71}, "+5/−1": {"HSE06": 2.6, "HISS": 3.16, "TASK": 1.65, "r²SCAN": 1.66}, "+3/+2, which are never the lowest together in HSE06": {"HSE06": 2.58, "HISS": 3.23, "TASK": 1.47, "r²SCAN": 1.53}, "+2/+1, which are never the lowest together in HSE06": {"HSE06": 2.64, "HISS": 3.28, "TASK": 1.86, "r²SCAN": 1.76}, "+1/0, which are never the lowest together in HSE06": {"HSE06": 3.28, "HISS": 3.8, "TASK": 1.99, "r²SCAN": 2.12}, "0/−1, which are never the lowest together in HSE06": {"HSE06": 1.86, "HISS": 2.44, "TASK": 1.14, "r²SCAN": 1.17}}}, "agreement_of_the_functionals": {"spread_of_the_binding_energy_at_mid-gap": "0.33 eV, or 11% of HSE06's binding energy", "all_give_the_reaction_with_the_elements_one_sign": true}, "bare_at_mid-gap_in_HSE06": [{"charge": "+6", "net_spin_moment_mu_B": 0, "atoms": [{"atom": "C271", "bonds_angstrom": {"O229": 1.249, "O225": 1.256, "O106": 1.325}, "bond_angles_degrees": [115.7, 119.3, 125.0], "iao_charge": 0.75}, {"atom": "Ga7", "bonds_angstrom": {"O84": 1.794, "O102": 1.863, "O117": 1.886, "O119": 1.917}, "bond_angles_degrees": [87.8, 103.3, 104.7, 113.4, 122.6, 124.1], "iao_charge": 1.17, "iao_charge_in_the_clean_stack": 1.17}, {"atom": "O225", "bonds_angstrom": {"C271": 1.256, "Al183": 1.826}, "bond_angles_degrees": [115.4], "iao_charge": -0.52, "iao_charge_in_the_clean_stack": -0.83}, {"atom": "Ga9", "bonds_angstrom": {"O93": 1.841, "O128": 1.85, "O92": 1.944, "O97": 2.028}, "bond_angles_degrees": [79.1, 95.7, 98.4, 99.3, 119.4, 164.5], "iao_charge": 1.09, "iao_charge_in_the_clean_stack": 1.07}, {"atom": "O89", "bonds_angstrom": {"Al160": 1.782, "Ga5": 1.923, "Al143": 2.018}, "bond_angles_degrees": [100.5, 114.6, 134.8], "iao_charge": -0.82, "iao_charge_in_the_clean_stack": -0.79}, {"atom": "Ga12", "bonds_angstrom": {"O83": 1.827, "O74": 1.851, "O268": 1.859, "O119": 1.924}, "bond_angles_degrees": [85.7, 97.4, 101.7, 113.5, 129.0, 133.3], "iao_charge": 1.13, "iao_charge_in_the_clean_stack": 1.11}, {"atom": "O259", "bonds_angstrom": {"Al168": 1.794, "Al178": 1.803, "Al180": 1.828}, "bond_angles_degrees": [111.0, 117.1, 131.4], "iao_charge": -0.89, "iao_charge_in_the_clean_stack": -0.88}, {"atom": "In22", "bonds_angstrom": {"O77": 2.062, "O231": 2.091, "O131": 2.138, "O203": 2.16, "O65": 2.228}, "iao_charge": 1.24, "iao_charge_in_the_clean_stack": 1.23}], "new_bonds_angstrom": {"Ga6–O258": 2.06, "Ga7–O117": 1.89, "In25–O70": 2.15, "In25–O130": 2.06, "In29–O203": 2.23, "In36–O64": 2.13, "Zn44–O104": 2.09, "Zn59–O138": 2.23, "Zn59–O224": 2.16, "O73–Al151": 1.93, "O86–Al185": 2.16, "O106–C271": 1.32, "O111–Al186": 2.12, "O139–Al141": 1.93, "Al146–O213": 1.88, "Al178–O259": 1.8, "Al183–O225": 1.83, "Al187–O249": 2.12, "O225–C271": 1.26, "O229–C271": 1.25}, "broken_bonds_angstrom": {"Ga7–O225": 4.58, "Ga9–O89": 2.67, "Ga12–O259": 2.67, "In22–O64": 3.15, "In25–O225": 3.81, "In29–O104": 3.35, "In29–O245": 3.64, "In31–O117": 4.2, "In36–O70": 3.53, "In40–O130": 3.33, "Zn44–O138": 2.67, "Zn59–O84": 3.94, "Zn60–O68": 2.62, "O82–Al153": 2.97, "O98–Al154": 2.54, "O106–Al179": 3.38, "Al146–O225": 3.52, "Al151–O233": 2.32, "Al171–O229": 3.12, "Al172–O229": 3.66, "Al176–O228": 2.68, "Al188–O229": 4.01}, "largest_move_of_a_host_atom_angstrom": {"within 5 Å": 2.78, "beyond": 0.91}, "included_correction_for_periodic_images_eV": 2.73}], "passivated_in_HSE06": [{"charge": "+7", "net_spin_moment_mu_B": 0, "atoms": [{"atom": "C271", "bonds_angstrom": {"O117": 1.246, "O225": 1.296, "O229": 1.299}, "bond_angles_degrees": [118.7, 120.5, 120.7], "iao_charge": 0.76}, {"atom": "H272", "bonds_angstrom": {"O205": 0.982}, "iao_charge": 0.4}, {"atom": "Ga7", "bonds_angstrom": {"O119": 1.789, "O102": 1.79, "O84": 1.806}, "bond_angles_degrees": [100.8, 119.0, 140.1], "iao_charge": 1.23, "iao_charge_in_the_clean_stack": 1.17}, {"atom": "O225", "bonds_angstrom": {"C271": 1.296, "Al183": 1.842}, "bond_angles_degrees": [118.7], "iao_charge": -0.55, "iao_charge_in_the_clean_stack": -0.83}, {"atom": "Ga8", "bonds_angstrom": {"O204": 1.818, "O130": 1.835, "O83": 1.838, "O253": 1.856}, "bond_angles_degrees": [99.9, 105.3, 105.8, 109.2, 111.2, 125.3], "iao_charge": 1.16, "iao_charge_in_the_clean_stack": 1.12}, {"atom": "O117", "bonds_angstrom": {"C271": 1.246, "In25": 2.233}, "bond_angles_degrees": [117.2], "iao_charge": -0.5, "iao_charge_in_the_clean_stack": -0.82}, {"atom": "Ga9", "bonds_angstrom": {"O93": 1.846, "O128": 1.855, "O92": 1.955, "O97": 2.034}, "bond_angles_degrees": [78.7, 94.6, 97.5, 99.3, 118.2, 167.1], "iao_charge": 1.09, "iao_charge_in_the_clean_stack": 1.07}, {"atom": "O89", "bonds_angstrom": {"Al160": 1.784, "Ga5": 1.931, "Al143": 2.023}, "bond_angles_degrees": [100.2, 114.4, 133.7], "iao_charge": -0.81, "iao_charge_in_the_clean_stack": -0.79}], "new_bonds_angstrom": {"Ga6–O258": 2.02, "Ga8–O130": 1.83, "In25–O70": 2.13, "In25–O84": 2.19, "In25–O130": 2.12, "In29–O203": 2.19, "In31–O78": 2.36, "In36–O64": 2.14, "Zn44–O104": 2.04, "Zn59–O224": 2.06, "Zn60–O126": 2.08, "O73–Al151": 1.91, "O86–Al185": 2.2, "O98–Al182": 1.99, "O111–Al186": 2.2, "O117–C271": 1.25, "O139–Al141": 1.92, "Al146–O213": 1.86, "Al178–O259": 1.86, "Al183–O225": 1.84, "Al187–O249": 2.18, "Al192–O216": 2.02, "O205–H272": 0.98, "O225–C271": 1.3, "O229–C271": 1.3}, "broken_bonds_angstrom": {"Ga7–O225": 4.31, "Ga8–O117": 2.65, "Ga9–O89": 2.59, "In22–O64": 3.26, "In25–O225": 3.41, "In25–O229": 3.97, "In29–O104": 3.25, "In29–O245": 3.67, "In31–O117": 4.42, "In36–O70": 3.51, "In40–O130": 4.77, "Zn44–O138": 2.77, "Zn50–O224": 2.6, "Zn57–O100": 2.48, "Zn59–O84": 4.57, "Zn60–O68": 2.89, "Zn60–O140": 2.85, "O82–Al153": 2.55, "O98–Al154": 2.51, "O130–Al149": 3.25, "Al141–O219": 2.4, "Al146–O225": 2.61, "Al151–O233": 2.46, "Al171–O205": 2.4, "Al172–O229": 2.45, "Al176–O228": 2.8, "Al192–O260": 2.64}, "largest_move_of_a_host_atom_angstrom": {"within 5 Å": 2.34, "beyond": 1.29}, "included_correction_for_periodic_images_eV": 3.55}, {"charge": "+5", "net_spin_moment_mu_B": 0, "atoms": [{"atom": "C271", "bonds_angstrom": {"O84": 1.244, "O106": 1.273, "Ga7": 2.028}, "bond_angles_degrees": [114.8, 121.6, 122.0], "iao_charge": 0.37}, {"atom": "H272", "bonds_angstrom": {"O119": 0.989}, "iao_charge": 0.39}, {"atom": "Ga3", "bonds_angstrom": {"O266": 1.805, "O268": 1.826, "O103": 1.875, "O138": 1.892}, "bond_angles_degrees": [92.4, 98.4, 110.6, 111.3, 112.0, 128.2], "iao_charge": 1.08, "iao_charge_in_the_clean_stack": 0.99}, {"atom": "O74", "bonds_angstrom": {"Ga12": 1.806, "Zn44": 2.048, "Zn41": 2.059, "Zn53": 2.144}, "bond_angles_degrees": [91.1, 93.9, 101.2, 115.2, 118.3, 135.3], "iao_charge": -1.1, "iao_charge_in_the_clean_stack": -0.93}, {"atom": "Ga6", "bonds_angstrom": {"O85": 1.829, "O224": 1.838, "O258": 1.871, "O103": 1.876}, "bond_angles_degrees": [104.1, 104.7, 109.1, 110.9, 111.7, 116.4], "iao_charge": 1.05, "iao_charge_in_the_clean_stack": 1.07}, {"atom": "O266", "bonds_angstrom": {"Ga3": 1.805, "Zn47": 1.876, "Zn59": 2.034}, "bond_angles_degrees": [102.5, 112.3, 120.8], "iao_charge": -1.06, "iao_charge_in_the_clean_stack": -1.01}, {"atom": "Ga7", "bonds_angstrom": {"O102": 1.877, "O83": 1.907, "O117": 1.91, "C271": 2.028}, "bond_angles_degrees": [83.3, 92.4, 105.7, 110.4, 110.9, 142.3], "iao_charge": 0.96, "iao_charge_in_the_clean_stack": 1.17}, {"atom": "O84", "bonds_angstrom": {"C271": 1.244, "Ga14": 1.936}, "bond_angles_degrees": [122.3], "iao_charge": -0.42, "iao_charge_in_the_clean_stack": -0.89}], "new_bonds_angstrom": {"Ga6–O258": 1.87, "Ga7–O83": 1.91, "Ga7–O117": 1.91, "Ga7–C271": 2.03, "Ga8–O130": 1.98, "Ga11–O264": 2.12, "Ga18–O129": 1.91, "In24–O258": 2.39, "In25–O134": 2.33, "In25–O205": 2.37, "In25–O216": 2.18, "In29–O203": 2.29, "In36–O64": 2.18, "Zn41–O74": 2.06, "Zn44–O104": 2.07, "Zn44–O253": 2.13, "Zn47–O193": 1.95, "Zn53–O74": 2.14, "Zn58–O257": 2.28, "Zn59–O224": 2.1, "Zn60–O126": 2.07, "O61–Al178": 1.96, "O73–Al151": 1.96, "O84–C271": 1.24, "O106–C271": 1.27, "O119–H272": 0.99, "O139–Al141": 1.95, "Al146–O213": 1.84, "Al178–O259": 1.97, "Al183–O225": 1.78, "Al187–O249": 2.12}, "broken_bonds_angstrom": {"Ga3–O74": 3.47, "Ga6–O266": 3.22, "Ga7–O84": 2.88, "Ga7–O119": 2.55, "Ga7–O225": 3.92, "Ga8–O83": 2.36, "Ga9–O89": 2.6, "Ga13–O258": 3.39, "In22–O64": 3.12, "In24–O263": 3.14, "In29–O104": 3.4, "In31–O117": 2.57, "In36–O70": 3.46, "In38–O241": 3.09, "Zn41–O248": 2.85, "Zn44–O138": 3.5, "Zn47–O216": 3.48, "Zn47–O226": 4.06, "Zn50–O224": 2.94, "Zn53–O129": 2.98, "Zn59–O84": 3.69, "Zn60–O68": 2.94, "Zn60–O129": 2.81, "O61–Al184": 2.65, "O79–Al174": 2.46, "O98–Al154": 2.68, "O106–Al179": 4.21, "O113–Al146": 3.15, "Al141–O219": 2.46, "Al151–O233": 2.4, "Al168–O250": 2.66, "Al171–O205": 2.5, "Al192–O260": 2.32}, "largest_move_of_a_host_atom_angstrom": {"within 5 Å": 2.37, "beyond": 1.88}, "localised_orbitals": [{"eV": 4.46, "spin": "both", "filling": 0.0, "share_on_the_near_atoms": 0.61, "largest_shares": {"C271": 0.26, "O84": 0.09, "O106": 0.08, "Ga7": 0.08}}], "included_correction_for_periodic_images_eV": 1.91, "near_atoms_angstrom": {"O225": [0.93, -0.03, 0.77], "O106": [0.01, 0.01, -1.76], "In25": [1.38, 1.54, -0.69], "Al183": [0.24, 1.0, 2.05], "C271": [0.59, -1.05, -2.17], "Al146": [1.82, -1.51, 1.03], "O115": [0.56, -2.62, 0.49], "O262": [-2.47, -1.02, 0.83], "O205": [0.36, 2.52, 1.21], "Ga11": [-1.6, 1.29, -1.95], "Al157": [-1.21, -2.44, 0.89], "O101": [-2.61, 1.48, -0.42], "O199": [-1.22, 0.52, 2.86], "O84": [-0.05, -2.08, -2.46], "O264": [-2.76, -0.49, -2.07], "Al178": [-3.51, -0.09, -0.34], "O220": [1.63, 1.01, 3.14], "O229": [3.04, 2.01, 0.64], "Ga14": [-1.97, -2.2, -2.25], "O117": [2.38, 1.1, -2.66], "Ga7": [2.52, -0.8, -2.73], "O83": [4.27, -0.47, -2.04], "O138": [-2.04, -3.01, -3.91], "Zn44": [-3.74, 0.05, -3.86], "O102": [2.61, -1.38, -4.52], "O119": [3.9, -2.92, -2.49], "O268": [-4.13, -3.35, -2.26], "Zn47": [-2.98, 3.6, -3.6], "H272": [3.85, -3.36, -3.37], "Ga12": [-5.43, -2.0, -2.51], "Ga3": [-3.3, -4.37, -3.54], "O266": [-2.16, 5.26, -3.31], "O74": [-5.08, -1.46, -4.19], "Zn59": [-0.55, -5.16, -4.41], "Zn53": [4.5, -0.18, -5.17], "O85": [-3.29, 3.69, -5.98], "O224": [-1.73, -4.73, -6.1], "O103": [-4.45, -4.64, -5.0], "Zn41": [-5.33, -2.9, -5.65], "Ga6": [-3.38, 5.5, -6.28], "O258": [-3.94, -5.36, -8.06]}}, {"charge": "+4", "net_spin_moment_mu_B": 1, "atoms": [{"atom": "C271", "bonds_angstrom": {"H272": 1.079, "O225": 1.336, "O106": 1.35, "Al183": 2.373}, "bond_angles_degrees": [91.0, 102.1, 110.8, 111.7, 118.3, 119.0], "iao_charge": 0.17}, {"atom": "H272", "bonds_angstrom": {"C271": 1.079}, "iao_charge": 0.18}, {"atom": "Ga3", "bonds_angstrom": {"O266": 1.814, "O268": 1.828, "O103": 1.907, "O138": 1.914}, "bond_angles_degrees": [92.3, 105.0, 106.6, 107.1, 114.0, 131.6], "iao_charge": 1.06, "iao_charge_in_the_clean_stack": 0.99}, {"atom": "O74", "bonds_angstrom": {"Ga12": 1.837, "Zn44": 1.944, "Ga10": 2.261}, "bond_angles_degrees": [89.5, 106.8, 162.9], "iao_charge": -0.95, "iao_charge_in_the_clean_stack": -0.93}, {"atom": "Ga6", "bonds_angstrom": {"O224": 1.837, "O103": 1.876, "O85": 1.879, "O258": 1.884}, "bond_angles_degrees": [87.5, 103.3, 106.3, 111.3, 116.5, 131.1], "iao_charge": 1.08, "iao_charge_in_the_clean_stack": 1.07}, {"atom": "O266", "bonds_angstrom": {"Ga3": 1.814, "Zn47": 1.92, "Zn59": 1.957}, "bond_angles_degrees": [107.5, 109.8, 132.3], "iao_charge": -1.11, "iao_charge_in_the_clean_stack": -1.01}, {"atom": "Ga7", "bonds_angstrom": {"O84": 1.803, "O102": 1.836, "O119": 1.916, "O117": 1.916}, "bond_angles_degrees": [96.5, 105.7, 107.5, 107.7, 111.4, 126.0], "iao_charge": 1.16, "iao_charge_in_the_clean_stack": 1.17}, {"atom": "O225", "bonds_angstrom": {"C271": 1.336, "Al146": 1.865, "In25": 2.202}, "bond_angles_degrees": [88.7, 132.9, 138.4], "iao_charge": -0.52, "iao_charge_in_the_clean_stack": -0.83}], "new_bonds_angstrom": {"Ga6–O258": 1.88, "Ga7–O117": 1.92, "Ga10–O74": 2.26, "In25–O134": 2.27, "In25–O204": 2.2, "Zn57–O247": 2.19, "Zn59–O224": 1.96, "O106–C271": 1.35, "Al146–O213": 1.92, "Al178–O259": 1.76, "Al183–C271": 2.37, "O225–C271": 1.34, "C271–H272": 1.08}, "broken_bonds_angstrom": {"Ga3–O74": 2.85, "Ga6–O266": 3.17, "Ga7–O225": 3.26, "Ga12–O259": 2.72, "In31–O117": 3.41, "Zn50–O224": 2.9, "Zn57–O140": 2.76, "Zn59–O84": 4.04, "O106–Al179": 3.39}, "largest_move_of_a_host_atom_angstrom": {"within 5 Å": 1.63, "beyond": 1.01}, "hirshfeld_spins": {"C271": 0.4, "O225": 0.16, "O106": 0.14, "Al183": 0.12}, "hyperfine_couplings_MHz": [{"atom": "C271", "isotope": "C-13", "isotropic": 99.4, "principal_values": [47.7, 48.6, 201.8]}, {"atom": "Al183", "isotope": "Al-27", "isotropic": 121.1, "principal_values": [107.0, 107.1, 149.0]}, {"atom": "H272", "isotope": "H-1", "isotropic": 75.7, "principal_values": [51.3, 73.5, 102.4]}, {"atom": "O225", "isotope": "O-17", "isotropic": -36.8, "principal_values": [-92.6, -9.5, -8.2]}], "localised_orbitals": [{"eV": 0.28, "spin": "up", "filling": 1.0, "share_on_the_near_atoms": 0.94, "largest_shares": {"C271": 0.33, "O225": 0.17, "O106": 0.15, "H272": 0.09}}, {"eV": 3.09, "spin": "down", "filling": 0.0, "share_on_the_near_atoms": 0.9, "largest_shares": {"C271": 0.33, "O225": 0.13, "Al183": 0.12, "O106": 0.12}}], "included_correction_for_periodic_images_eV": 1.06}, {"charge": "+3", "net_spin_moment_mu_B": 0, "atoms": [{"atom": "C271", "bonds_angstrom": {"H272": 1.079, "O225": 1.433, "O106": 1.467, "Al183": 2.054}, "bond_angles_degrees": [103.3, 105.6, 105.7, 109.3, 113.0, 118.6], "iao_charge": -0.05}, {"atom": "H272", "bonds_angstrom": {"C271": 1.079}, "iao_charge": 0.14}, {"atom": "Ga3", "bonds_angstrom": {"O266": 1.807, "O268": 1.821, "O103": 1.91, "O138": 1.911}, "bond_angles_degrees": [92.8, 105.6, 106.1, 106.5, 115.6, 130.4], "iao_charge": 1.05, "iao_charge_in_the_clean_stack": 0.99}, {"atom": "O74", "bonds_angstrom": {"Ga12": 1.849, "Zn44": 1.946, "Ga10": 2.226}, "bond_angles_degrees": [91.5, 105.5, 162.8], "iao_charge": -0.95, "iao_charge_in_the_clean_stack": -0.93}, {"atom": "Ga6", "bonds_angstrom": {"O224": 1.832, "O103": 1.873, "O85": 1.877, "O258": 1.895}, "bond_angles_degrees": [87.2, 104.8, 104.8, 111.8, 117.3, 129.8], "iao_charge": 1.08, "iao_charge_in_the_clean_stack": 1.07}, {"atom": "O266", "bonds_angstrom": {"Ga3": 1.807, "Zn47": 1.932, "Zn59": 1.951}, "bond_angles_degrees": [108.2, 110.3, 134.1], "iao_charge": -1.11, "iao_charge_in_the_clean_stack": -1.01}, {"atom": "Ga7", "bonds_angstrom": {"O84": 1.805, "O102": 1.853, "O117": 1.913, "O119": 1.922}, "bond_angles_degrees": [94.6, 104.5, 105.6, 106.0, 110.8, 131.6], "iao_charge": 1.16, "iao_charge_in_the_clean_stack": 1.17}, {"atom": "O225", "bonds_angstrom": {"C271": 1.433, "Al146": 1.808, "In25": 2.124}, "bond_angles_degrees": [89.4, 127.2, 142.7], "iao_charge": -0.6, "iao_charge_in_the_clean_stack": -0.83}], "new_bonds_angstrom": {"Ga6–O258": 1.89, "Ga7–O117": 1.91, "Ga10–O74": 2.23, "In25–O134": 2.34, "In25–O204": 2.2, "Zn59–O224": 1.98, "O106–C271": 1.47, "Al146–O213": 1.95, "Al178–O259": 1.77, "Al183–C271": 2.05, "O225–C271": 1.43, "C271–H272": 1.08}, "broken_bonds_angstrom": {"Ga3–O74": 2.91, "Ga6–O266": 3.11, "Ga7–O225": 3.09, "Ga12–O259": 2.73, "In31–O117": 3.39, "Zn50–O224": 2.83, "Zn59–O84": 3.89, "O82–Al171": 2.44, "O106–Al179": 3.36}, "largest_move_of_a_host_atom_angstrom": {"within 5 Å": 1.57, "beyond": 0.97}, "localised_orbitals": [{"eV": 0.39, "spin": "both", "filling": 1.0, "share_on_the_near_atoms": 0.93, "largest_shares": {"C271": 0.3, "O225": 0.19, "O106": 0.15, "Al183": 0.1}}], "included_correction_for_periodic_images_eV": 0.51}, {"charge": "+2", "net_spin_moment_mu_B": 1, "atoms": [{"atom": "C271", "bonds_angstrom": {"H272": 1.091, "O225": 1.359, "Al183": 2.018, "In25": 2.317}, "bond_angles_degrees": [73.6, 101.9, 104.6, 110.2, 119.5, 128.4], "iao_charge": -0.31}, {"atom": "H272", "bonds_angstrom": {"C271": 1.091}, "iao_charge": 0.14}, {"atom": "Ga7", "bonds_angstrom": {"O84": 1.801, "O102": 1.872, "O117": 1.887, "O119": 1.921}, "bond_angles_degrees": [96.3, 104.2, 107.2, 107.7, 109.1, 129.6], "iao_charge": 1.16, "iao_charge_in_the_clean_stack": 1.17}, {"atom": "O225", "bonds_angstrom": {"C271": 1.359, "Al146": 1.776, "In25": 2.332}, "bond_angles_degrees": [72.4, 129.3, 157.7], "iao_charge": -0.54, "iao_charge_in_the_clean_stack": -0.83}, {"atom": "Ga12", "bonds_angstrom": {"O83": 1.83, "O74": 1.861, "O268": 1.869, "O119": 1.908}, "bond_angles_degrees": [86.5, 92.3, 100.9, 115.7, 131.5, 135.0], "iao_charge": 1.12, "iao_charge_in_the_clean_stack": 1.11}, {"atom": "O259", "bonds_angstrom": {"Al168": 1.789, "Al178": 1.798, "Al180": 1.904}, "bond_angles_degrees": [111.9, 120.0, 125.9], "iao_charge": -0.89, "iao_charge_in_the_clean_stack": -0.88}, {"atom": "In31", "bonds_angstrom": {"O130": 1.997, "O70": 2.059, "O112": 2.062, "O206": 2.166, "O106": 2.48}, "iao_charge": 1.24, "iao_charge_in_the_clean_stack": 1.25}, {"atom": "O117", "bonds_angstrom": {"Ga7": 1.887, "Ga8": 1.895, "In25": 2.145}, "bond_angles_degrees": [96.3, 123.4, 124.7], "iao_charge": -0.79, "iao_charge_in_the_clean_stack": -0.82}], "new_bonds_angstrom": {"Ga6–O258": 2.15, "Ga7–O117": 1.89, "In25–O134": 2.3, "In25–O204": 2.38, "In25–C271": 2.32, "Zn44–O104": 2.21, "Zn59–O224": 2.2, "Al146–O213": 1.93, "Al178–O259": 1.8, "Al183–C271": 2.02, "O225–C271": 1.36, "C271–H272": 1.09}, "broken_bonds_angstrom": {"Ga7–O225": 3.07, "Ga12–O259": 2.61, "In31–O117": 3.48, "Zn59–O84": 3.7, "O82–Al171": 2.34}, "largest_move_of_a_host_atom_angstrom": {"within 5 Å": 1.36, "beyond": 0.9}, "hirshfeld_spins": {"C271": 0.45, "O225": 0.22, "In25": 0.11}, "hyperfine_couplings_MHz": [{"atom": "In25", "isotope": "In-115", "isotropic": 726.9, "principal_values": [679.5, 682.7, 818.6]}, {"atom": "C271", "isotope": "C-13", "isotropic": 41.5, "principal_values": [-16.5, -13.6, 154.7]}, {"atom": "O225", "isotope": "O-17", "isotropic": -49.3, "principal_values": [-124.6, -12.9, -10.5]}, {"atom": "H272", "isotope": "H-1", "isotropic": -40.8, "principal_values": [-69.1, -37.7, -15.6]}], "localised_orbitals": [{"eV": -0.17, "spin": "up", "filling": 1.0, "share_on_the_near_atoms": 0.86, "largest_shares": {"O225": 0.32, "C271": 0.2, "H272": 0.1, "O199": 0.07}}, {"eV": 0.04, "spin": "down", "filling": 1.0, "share_on_the_near_atoms": 0.91, "largest_shares": {"O225": 0.33, "C271": 0.23, "H272": 0.11, "Al183": 0.07}}, {"eV": 1.01, "spin": "up", "filling": 1.0, "share_on_the_near_atoms": 0.94, "largest_shares": {"C271": 0.44, "O225": 0.21, "In25": 0.07, "H272": 0.07}}, {"eV": 3.66, "spin": "down", "filling": 0.0, "share_on_the_near_atoms": 0.69, "largest_shares": {"C271": 0.24, "O225": 0.14, "In25": 0.12, "H272": 0.05}}], "included_correction_for_periodic_images_eV": 0.24}, {"charge": "+1", "net_spin_moment_mu_B": 0, "atoms": [{"atom": "C271", "bonds_angstrom": {"H272": 1.1, "O225": 1.474, "Al183": 2.009, "Al157": 2.01, "In25": 2.345}, "iao_charge": -0.63}, {"atom": "H272", "bonds_angstrom": {"C271": 1.1}, "iao_charge": 0.16}, {"atom": "Ga7", "bonds_angstrom": {"O84": 1.796, "O117": 1.894, "O102": 1.897, "O119": 1.927}, "bond_angles_degrees": [94.6, 102.1, 104.0, 108.8, 110.0, 132.1], "iao_charge": 1.16, "iao_charge_in_the_clean_stack": 1.17}, {"atom": "O225", "bonds_angstrom": {"C271": 1.474, "Al146": 1.777, "In25": 2.176}, "bond_angles_degrees": [77.3, 116.3, 162.1], "iao_charge": -0.63, "iao_charge_in_the_clean_stack": -0.83}, {"atom": "Ga12", "bonds_angstrom": {"O83": 1.833, "O268": 1.864, "O74": 1.87, "O119": 1.911}, "bond_angles_degrees": [87.1, 91.7, 99.5, 114.0, 133.2, 137.5], "iao_charge": 1.12, "iao_charge_in_the_clean_stack": 1.11}, {"atom": "O259", "bonds_angstrom": {"Al168": 1.78, "Al178": 1.791, "Al180": 1.928}, "bond_angles_degrees": [109.9, 121.2, 126.7], "iao_charge": -0.89, "iao_charge_in_the_clean_stack": -0.88}, {"atom": "In31", "bonds_angstrom": {"O130": 1.999, "O112": 2.058, "O70": 2.062, "O206": 2.211, "O106": 2.434}, "iao_charge": 1.24, "iao_charge_in_the_clean_stack": 1.25}, {"atom": "O117", "bonds_angstrom": {"Ga8": 1.888, "Ga7": 1.894, "In25": 2.191}, "bond_angles_degrees": [97.9, 117.3, 124.1], "iao_charge": -0.79, "iao_charge_in_the_clean_stack": -0.82}], "new_bonds_angstrom": {"Ga6–O258": 2.19, "Ga7–O117": 1.89, "In25–O134": 2.33, "In25–C271": 2.35, "Zn44–O104": 2.27, "Zn59–O224": 2.27, "Al146–O213": 1.98, "Al157–C271": 2.01, "Al178–O259": 1.79, "Al183–C271": 2.01, "O225–C271": 1.47, "C271–H272": 1.1}, "broken_bonds_angstrom": {"Ga7–O225": 2.88, "Ga12–O259": 2.61, "In31–O117": 3.33, "Zn59–O84": 3.61, "O98–Al157": 3.19, "Al157–O260": 3.27}, "largest_move_of_a_host_atom_angstrom": {"within 5 Å": 1.37, "beyond": 0.88}, "localised_orbitals": [{"eV": -0.07, "spin": "both", "filling": 1.0, "share_on_the_near_atoms": 0.83, "largest_shares": {"O225": 0.32, "C271": 0.16, "O199": 0.09, "H272": 0.09}}, {"eV": 0.99, "spin": "both", "filling": 1.0, "share_on_the_near_atoms": 0.94, "largest_shares": {"C271": 0.38, "O225": 0.2, "Al157": 0.08, "H272": 0.07}}], "included_correction_for_periodic_images_eV": 0.04}, {"charge": "0", "net_spin_moment_mu_B": 1, "atoms": [{"atom": "C271", "bonds_angstrom": {"H272": 1.094, "Al183": 1.977, "Al157": 2.002, "In25": 2.246}, "bond_angles_degrees": [86.2, 86.4, 96.6, 101.9, 141.6, 158.2], "iao_charge": -0.83}, {"atom": "H272", "bonds_angstrom": {"C271": 1.094}, "iao_charge": 0.21}, {"atom": "Ga12", "bonds_angstrom": {"O74": 1.84, "O83": 1.851, "O268": 1.904, "O119": 1.91}, "bond_angles_degrees": [86.1, 92.5, 94.0, 116.2, 136.9, 137.0], "iao_charge": 1.12, "iao_charge_in_the_clean_stack": 1.11}, {"atom": "O259", "bonds_angstrom": {"Al168": 1.797, "Al178": 1.802, "Al180": 2.014}, "bond_angles_degrees": [113.7, 116.0, 127.6], "iao_charge": -0.88, "iao_charge_in_the_clean_stack": -0.88}, {"atom": "In22", "bonds_angstrom": {"O231": 2.048, "O203": 2.084, "O131": 2.146, "O64": 2.171, "O77": 2.201}, "iao_charge": 1.24, "iao_charge_in_the_clean_stack": 1.23}, {"atom": "O65", "bonds_angstrom": {"Ga19": 1.818, "Zn46": 1.98, "In35": 2.278}, "bond_angles_degrees": [98.4, 122.9, 138.6], "iao_charge": -0.98, "iao_charge_in_the_clean_stack": -0.95}, {"atom": "In25", "bonds_angstrom": {"O106": 2.143, "O229": 2.216, "C271": 2.246, "O225": 2.247, "O204": 2.393}, "iao_charge": 1.25, "iao_charge_in_the_clean_stack": 1.31}, {"atom": "O117", "bonds_angstrom": {"Ga8": 1.842, "In39": 2.159, "In31": 2.296}, "bond_angles_degrees": [89.2, 108.6, 134.6], "iao_charge": -0.84, "iao_charge_in_the_clean_stack": -0.82}], "new_bonds_angstrom": {"In21–O72": 2.33, "In25–O204": 2.39, "In25–C271": 2.25, "In39–O117": 2.16, "Zn44–O104": 2.18, "Al157–C271": 2.0, "Al178–O259": 1.8, "Al183–C271": 1.98, "C271–H272": 1.09}, "broken_bonds_angstrom": {"Ga12–O259": 2.59, "In22–O65": 2.91, "In25–O117": 2.88, "In37–O100": 2.56, "In39–O72": 3.09, "O98–Al157": 3.17, "Al157–O260": 3.32}, "largest_move_of_a_host_atom_angstrom": {"within 5 Å": 1.45, "beyond": 0.43}, "hirshfeld_spins": {"C271": 0.61}, "hyperfine_couplings_MHz": [{"atom": "C271", "isotope": "C-13", "isotropic": 65.5, "principal_values": [-3.2, -0.4, 200.0]}, {"atom": "H272", "isotope": "H-1", "isotropic": -35.8, "principal_values": [-69.1, -35.0, -3.3]}, {"atom": "Al183", "isotope": "Al-27", "isotropic": 51.6, "principal_values": [43.1, 43.7, 67.9]}, {"atom": "O225", "isotope": "O-17", "isotropic": -50.0, "principal_values": [-67.1, -41.5, -41.3]}], "localised_orbitals": [{"eV": -0.11, "spin": "up", "filling": 1.0, "share_on_the_near_atoms": 0.7, "largest_shares": {"C271": 0.3, "O229": 0.07, "O106": 0.06, "O205": 0.06}}, {"eV": 0.16, "spin": "down", "filling": 1.0, "share_on_the_near_atoms": 0.83, "largest_shares": {"C271": 0.35, "O229": 0.09, "Al157": 0.06, "O106": 0.06}}, {"eV": 0.26, "spin": "up", "filling": 1.0, "share_on_the_near_atoms": 0.88, "largest_shares": {"C271": 0.47, "O225": 0.1, "O199": 0.09}}, {"eV": 3.39, "spin": "down", "filling": 0.0, "share_on_the_near_atoms": 0.71, "largest_shares": {"C271": 0.39}}], "included_correction_for_periodic_images_eV": 0.0}, {"charge": "−1", "net_spin_moment_mu_B": 0, "atoms": [{"atom": "C271", "bonds_angstrom": {"H272": 1.115, "Al157": 1.947, "Al183": 1.955, "Al146": 2.106, "In25": 2.231}, "iao_charge": -1.11}, {"atom": "H272", "bonds_angstrom": {"C271": 1.115}, "iao_charge": 0.17}, {"atom": "Ga12", "bonds_angstrom": {"O74": 1.851, "O83": 1.863, "O268": 1.894, "O119": 1.926}, "bond_angles_degrees": [86.6, 91.2, 93.9, 115.3, 137.2, 139.5], "iao_charge": 1.12, "iao_charge_in_the_clean_stack": 1.11}, {"atom": "O259", "bonds_angstrom": {"Al178": 1.797, "Al168": 1.801, "Al180": 2.03}, "bond_angles_degrees": [114.4, 115.8, 127.5], "iao_charge": -0.88, "iao_charge_in_the_clean_stack": -0.88}, {"atom": "Ga14", "bonds_angstrom": {"O260": 1.821, "O84": 1.836, "O264": 1.844, "O115": 1.964}, "bond_angles_degrees": [90.6, 98.5, 99.4, 113.4, 121.0, 129.6], "iao_charge": 1.1, "iao_charge_in_the_clean_stack": 1.07}, {"atom": "O138", "bonds_angstrom": {"Ga3": 1.878, "Zn44": 2.016, "In38": 2.109}, "bond_angles_degrees": [94.9, 107.0, 113.5], "iao_charge": -0.95, "iao_charge_in_the_clean_stack": -0.88}, {"atom": "In22", "bonds_angstrom": {"O231": 2.054, "O203": 2.073, "O131": 2.136, "O64": 2.165, "O77": 2.221}, "iao_charge": 1.24, "iao_charge_in_the_clean_stack": 1.23}, {"atom": "O65", "bonds_angstrom": {"Ga19": 1.818, "Zn46": 1.979, "In35": 2.276}, "bond_angles_degrees": [98.5, 122.7, 138.3], "iao_charge": -0.99, "iao_charge_in_the_clean_stack": -0.95}], "new_bonds_angstrom": {"Ga14–O115": 1.96, "In21–O72": 2.31, "In25–O204": 2.41, "In25–C271": 2.23, "In37–O218": 2.37, "In39–O117": 2.11, "Zn44–O104": 2.22, "Al146–C271": 2.11, "Al157–C271": 1.95, "Al178–O259": 1.8, "Al183–C271": 1.96, "C271–H272": 1.12}, "broken_bonds_angstrom": {"Ga12–O259": 2.58, "Ga14–O138": 2.87, "In22–O65": 3.02, "In25–O117": 3.02, "In37–O100": 2.75, "In39–O72": 3.16, "O98–Al157": 3.22, "Al157–O260": 3.4, "Al168–O250": 2.49}, "largest_move_of_a_host_atom_angstrom": {"within 5 Å": 1.44, "beyond": 0.54}, "localised_orbitals": [{"eV": 0.54, "spin": "both", "filling": 1.0, "share_on_the_near_atoms": 0.82, "largest_shares": {"C271": 0.34, "O229": 0.12, "O115": 0.06, "Al157": 0.06}}, {"eV": 0.77, "spin": "both", "filling": 1.0, "share_on_the_near_atoms": 0.87, "largest_shares": {"C271": 0.4, "O225": 0.11, "O199": 0.09, "Al146": 0.06}}], "included_correction_for_periodic_images_eV": 0.06}], "hydrogen's_vibrations_in_r²SCAN": {"charge": "+5", "stretches_with_only_that_bond's_atoms_moving_per_cm": [{"bond": "O119–H272", "length_angstrom": 0.994, "with_H": {"harmonic": 3149, "anharmonic_fundamental": 2786}, "with_D": {"harmonic": 2293, "anharmonic_fundamental": 2105}}], "harmonic_modes_of_its_H_with_all_other_atoms_held_per_cm": [1014, 1082, 3057], "their_zero_point_energy_eV": {"H": 0.319, "D": 0.226}}, "higher_forms_with_the_passivant": {"charge +7": {"HSE06": [{"eV_higher": 0.42, "net_spin_moment_mu_B": 0, "new_bonds_angstrom": {"Ga6–O258": 2.07, "Ga8–O130": 1.83, "In25–O70": 2.15, "In25–O84": 2.17, "In25–O130": 2.12, "In29–O203": 2.24, "In31–O78": 2.4, "In36–O64": 2.15, "Zn44–O104": 2.03, "Zn59–O224": 2.08, "O73–Al151": 1.93, "O86–Al185": 2.16, "O98–Al182": 1.99, "O117–C271": 1.23, "O139–Al141": 1.94, "Al146–O213": 1.87, "Al167–O207": 1.83, "Al178–O259": 1.86, "Al183–O225": 1.89, "Al187–O249": 2.08, "Al192–O216": 2.0, "O220–H272": 0.97, "O225–C271": 1.32, "O229–C271": 1.3}, "broken_bonds_angstrom": {"Ga7–O225": 4.51, "Ga8–O117": 2.73, "Ga9–O89": 2.48, "In22–O64": 3.23, "In25–O225": 3.77, "In25–O229": 4.13, "In29–O104": 3.31, "In29–O245": 3.7, "In31–O117": 4.44, "In36–O70": 3.49, "In40–O130": 4.83, "Zn44–O138": 2.83, "Zn50–O224": 2.5, "Zn59–O84": 4.51, "Zn60–O263": 2.63, "O82–Al171": 2.75, "O98–Al154": 2.63, "O130–Al149": 3.47, "Al141–O219": 2.53, "Al151–O233": 2.45, "Al167–O220": 3.2, "Al172–O229": 2.61, "Al176–O228": 2.47, "Al192–O260": 2.67}}], "r²SCAN": [{"eV_higher": 0.49, "net_spin_moment_mu_B": 0, "new_bonds_angstrom": {"Ga6–O258": 2.05, "Ga8–O130": 1.83, "In25–O70": 2.16, "In25–O84": 2.17, "In25–O130": 2.13, "In29–O203": 2.28, "In29–O231": 2.48, "In31–O78": 2.39, "In36–O64": 2.16, "Zn44–O104": 2.04, "Zn59–O224": 2.09, "O73–Al151": 1.94, "O86–Al185": 2.21, "O98–Al182": 2.0, "O117–C271": 1.23, "O139–Al141": 1.95, "Al146–O213": 1.88, "Al167–O207": 1.84, "Al178–O259": 1.87, "Al183–O225": 1.89, "Al187–O249": 2.11, "Al192–O216": 2.0, "O220–H272": 0.97, "O225–C271": 1.33, "O229–C271": 1.31}, "broken_bonds_angstrom": {"Ga7–O225": 4.51, "Ga8–O117": 2.7, "Ga9–O89": 2.36, "In22–O64": 3.18, "In25–O225": 3.77, "In25–O229": 4.16, "In29–O104": 3.36, "In29–O245": 3.79, "In31–O117": 4.42, "In36–O70": 3.47, "In40–O130": 4.87, "Zn44–O138": 2.84, "Zn50–O224": 2.42, "Zn59–O84": 4.51, "Zn60–O263": 2.4, "O82–Al171": 2.75, "O98–Al154": 2.65, "O130–Al149": 3.5, "Al141–O219": 2.51, "Al151–O233": 2.44, "Al167–O220": 3.2, "Al172–O229": 2.6, "Al176–O228": 2.51, "Al192–O260": 2.66}}, {"eV_higher": 0.85, "net_spin_moment_mu_B": 0, "new_bonds_angstrom": {"Ga6–O258": 2.0, "Ga8–O130": 1.84, "In25–O70": 2.14, "In25–O84": 2.17, "In25–O130": 2.16, "In29–O203": 2.29, "In29–O231": 2.45, "In31–O78": 2.36, "In36–O64": 2.15, "Zn44–O104": 2.04, "Zn57–O247": 2.12, "Zn59–O224": 2.0, "O73–Al151": 1.96, "O98–Al182": 2.01, "O117–C271": 1.25, "O134–H272": 0.97, "O139–Al141": 1.96, "Al146–O213": 1.88, "Al149–O246": 1.85, "Al178–O259": 1.86, "Al183–O225": 1.91, "Al187–O249": 2.19, "Al192–O216": 2.07, "O225–C271": 1.31, "O229–C271": 1.31}, "broken_bonds_angstrom": {"Ga7–O225": 4.41, "Ga8–O117": 2.58, "In22–O64": 3.18, "In25–O225": 3.61, "In25–O229": 4.1, "In29–O104": 3.39, "In29–O245": 3.8, "In31–O117": 4.45, "In36–O70": 3.47, "In40–O130": 4.86, "Zn44–O138": 2.81, "Zn50–O224": 2.65, "Zn57–O140": 3.23, "Zn59–O84": 4.57, "Zn59–O241": 2.6, "O82–Al171": 2.97, "O98–Al154": 2.58, "O130–Al149": 3.54, "O134–Al149": 2.68, "Al141–O219": 2.36, "Al151–O233": 2.49, "Al172–O229": 2.62, "Al176–O228": 2.66, "Al192–O260": 2.6}}, {"eV_higher": 0.9, "net_spin_moment_mu_B": 0, "new_bonds_angstrom": {"Ga6–O258": 2.04, "Ga8–O130": 1.82, "In25–O70": 2.15, "In25–O84": 2.18, "In25–O130": 2.13, "In29–O203": 2.28, "In29–O231": 2.47, "In31–O78": 2.41, "In36–O64": 2.16, "Zn44–O104": 2.04, "Zn59–O224": 2.06, "O73–Al151": 1.94, "O98–Al182": 2.01, "O117–C271": 1.23, "O139–Al141": 1.96, "Al146–O213": 1.89, "Al178–O259": 1.86, "Al183–O225": 1.85, "Al192–O216": 2.01, "O220–H272": 0.98, "O225–C271": 1.33, "O229–C271": 1.31}, "broken_bonds_angstrom": {"Ga7–O225": 4.56, "Ga8–O117": 2.7, "In22–O64": 3.2, "In25–O225": 3.72, "In25–O229": 4.17, "In29–O104": 3.36, "In29–O245": 3.81, "In31–O117": 4.42, "In36–O70": 3.48, "In40–O130": 4.87, "Zn44–O138": 2.8, "Zn50–O224": 2.51, "Zn59–O84": 4.54, "Zn59–O241": 2.37, "O82–Al171": 2.73, "O98–Al154": 2.57, "O130–Al149": 3.48, "Al146–O225": 2.31, "Al151–O233": 2.51, "Al172–O229": 2.6, "Al176–O228": 2.63, "Al192–O260": 2.63}}]}, "charge +5": {"HSE06": [{"eV_higher": 0.11, "net_spin_moment_mu_B": 0, "new_bonds_angstrom": {"Ga6–O258": 1.84, "Ga7–O117": 1.85, "Ga11–O264": 2.24, "In25–O134": 2.21, "In25–O204": 2.29, "In29–O203": 2.21, "In36–O64": 2.18, "Zn41–O74": 2.08, "Zn44–O104": 2.09, "Zn59–O224": 1.95, "Zn60–O126": 2.19, "O73–Al151": 1.96, "O84–C271": 1.42, "O86–Al185": 2.26, "O106–C271": 1.39, "O139–Al141": 1.99, "Al146–O213": 1.95, "Al178–O259": 1.78, "Al187–O249": 2.18, "O225–C271": 1.38, "C271–H272": 1.08}, "broken_bonds_angstrom": {"Ga3–O74": 3.07, "Ga6–O266": 3.4, "Ga7–O225": 2.71, "Ga9–O89": 2.59, "Ga12–O259": 2.53, "Ga13–O258": 3.25, "In22–O64": 3.19, "In29–O104": 3.24, "In29–O245": 3.34, "In31–O117": 3.37, "In36–O70": 3.4, "Zn41–O248": 2.84, "Zn44–O138": 2.73, "Zn47–O226": 2.98, "Zn50–O224": 2.99, "Zn59–O84": 4.6, "Zn60–O68": 2.78, "O106–Al179": 3.61, "Al141–O219": 2.36, "Al151–O233": 2.38}}, {"eV_higher": 0.16, "net_spin_moment_mu_B": 0, "new_bonds_angstrom": {"Ga6–O258": 1.87, "Ga7–O83": 1.89, "Ga7–C271": 2.04, "Ga8–O130": 2.13, "Ga11–O264": 2.07, "Ga18–O129": 1.92, "In24–O258": 2.39, "In25–O134": 2.35, "In25–O205": 2.44, "In25–O216": 2.18, "In29–O203": 2.27, "In36–O64": 2.16, "Zn41–O74": 2.1, "Zn44–O104": 2.09, "Zn44–O253": 2.12, "Zn47–O193": 1.95, "Zn53–O74": 2.12, "Zn58–O257": 2.27, "Zn59–O224": 2.12, "Zn60–O126": 2.07, "O61–Al178": 1.94, "O70–H272": 0.98, "O73–Al151": 1.97, "O84–C271": 1.25, "O98–Al182": 2.06, "O106–C271": 1.27, "O139–Al141": 1.95, "Al146–O213": 1.84, "Al178–O259": 1.96, "Al183–O225": 1.79, "Al187–O249": 2.12}, "broken_bonds_angstrom": {"Ga3–O74": 3.51, "Ga6–O266": 3.22, "Ga7–O84": 2.8, "Ga7–O225": 3.98, "Ga9–O89": 2.59, "Ga12–O83": 2.54, "Ga13–O258": 3.39, "In22–O64": 3.14, "In24–O263": 3.15, "In29–O104": 3.45, "In36–O70": 3.55, "In38–O241": 3.21, "Zn41–O248": 2.86, "Zn44–O138": 3.46, "Zn47–O216": 3.48, "Zn47–O226": 4.13, "Zn50–O224": 2.94, "Zn53–O129": 3.01, "Zn59–O84": 3.64, "Zn60–O68": 2.97, "Zn60–O129": 2.88, "O61–Al184": 2.69, "O79–Al174": 2.47, "O98–Al154": 2.72, "O106–Al179": 4.24, "O113–Al146": 3.1, "Al141–O219": 2.47, "Al151–O233": 2.41, "Al168–O250": 2.75, "Al171–O205": 2.47, "Al192–O260": 2.41}}, {"eV_higher": 0.26, "net_spin_moment_mu_B": 0, "new_bonds_angstrom": {"Ga6–O258": 1.87, "Ga7–O83": 1.89, "Ga7–C271": 2.04, "Ga11–O264": 2.09, "Ga18–O129": 1.93, "In24–O258": 2.4, "In25–O134": 2.33, "In25–O205": 2.43, "In25–O216": 2.16, "In29–O203": 2.29, "In36–O64": 2.18, "Zn41–O74": 2.1, "Zn44–O104": 2.06, "Zn44–O253": 2.13, "Zn47–O85": 2.28, "Zn47–O193": 1.95, "Zn53–O74": 2.15, "Zn58–O257": 2.29, "Zn59–O224": 2.08, "Zn60–O126": 2.07, "O61–Al178": 1.95, "O73–Al151": 1.92, "O82–Al176": 2.1, "O84–C271": 1.25, "O98–Al182": 1.99, "O106–C271": 1.28, "O139–Al141": 1.95, "Al146–O213": 1.86, "Al178–O259": 1.97, "Al183–O225": 1.86, "Al187–O249": 2.17, "O225–H272": 0.96}, "broken_bonds_angstrom": {"Ga3–O74": 3.52, "Ga6–O266": 3.25, "Ga7–O84": 2.8, "Ga7–O225": 3.97, "Ga9–O89": 2.54, "Ga12–O83": 2.48, "Ga13–O258": 3.38, "In22–O64": 3.13, "In24–O263": 3.13, "In25–O225": 2.55, "In29–O104": 3.43, "In36–O70": 3.46, "In38–O241": 3.18, "Zn41–O248": 2.84, "Zn44–O138": 3.43, "Zn47–O216": 3.53, "Zn47–O226": 4.09, "Zn50–O224": 2.98, "Zn53–O129": 2.97, "Zn59–O84": 3.77, "Zn60–O68": 2.95, "Zn60–O129": 2.87, "O61–Al184": 2.79, "O79–Al174": 2.52, "O82–Al149": 2.78, "O98–Al154": 2.76, "O106–Al179": 4.25, "Al141–O219": 2.46, "Al151–O233": 2.55, "Al168–O250": 2.65, "Al171–O205": 2.5, "Al192–O260": 2.47}}, {"eV_higher": 1.09, "net_spin_moment_mu_B": 0, "new_bonds_angstrom": {"Ga6–O258": 1.83, "Ga7–O117": 1.91, "Ga11–O264": 2.24, "In25–O134": 2.23, "In25–O204": 2.17, "In29–O203": 2.22, "In36–O64": 2.18, "Zn41–O74": 2.1, "Zn44–O104": 2.11, "Zn59–O224": 1.89, "Zn60–O126": 2.27, "O71–Al183": 2.01, "O106–C271": 1.26, "Al146–O213": 1.91, "Al178–O259": 1.76, "O225–C271": 1.26, "C271–H272": 1.09}, "broken_bonds_angstrom": {"Ga3–O74": 2.92, "Ga6–O266": 3.42, "Ga7–O225": 3.39, "Ga12–O259": 2.65, "Ga13–O258": 3.23, "In22–O64": 3.25, "In29–O104": 3.16, "In29–O245": 3.63, "In31–O117": 3.5, "In36–O70": 3.45, "Zn41–O248": 2.73, "Zn50–O224": 3.01, "Zn59–O84": 4.49, "Zn59–O241": 2.74, "Zn60–O68": 2.73, "O82–Al171": 2.52, "O106–Al179": 3.38}}], "r²SCAN": [{"eV_higher": 0.09, "net_spin_moment_mu_B": 0, "new_bonds_angstrom": {"Ga6–O258": 1.87, "Ga7–O83": 1.9, "Ga7–C271": 2.04, "Ga8–O130": 2.12, "Ga11–O264": 2.07, "Ga18–O129": 1.93, "Ga19–O116": 2.26, "In24–O258": 2.39, "In25–O134": 2.35, "In25–O205": 2.44, "In25–O216": 2.19, "In29–O203": 2.28, "In36–O64": 2.19, "Zn41–O74": 2.11, "Zn44–O104": 2.08, "Zn44–O253": 2.11, "Zn47–O193": 1.94, "Zn53–O74": 2.12, "Zn58–O257": 2.23, "Zn59–O224": 2.09, "Zn60–O126": 2.07, "O61–Al178": 1.94, "O70–H272": 0.98, "O73–Al151": 1.99, "O84–C271": 1.26, "O98–Al182": 2.07, "O106–C271": 1.28, "O139–Al141": 1.96, "Al146–O213": 1.84, "Al178–O259": 1.97, "Al183–O225": 1.79, "Al187–O249": 2.16}, "broken_bonds_angstrom": {"Ga3–O74": 3.52, "Ga6–O266": 3.23, "Ga7–O84": 2.81, "Ga7–O225": 3.99, "Ga9–O89": 2.52, "Ga12–O83": 2.49, "Ga13–O258": 3.4, "In22–O64": 3.06, "In24–O263": 3.1, "In29–O104": 3.47, "In36–O70": 3.56, "In38–O241": 3.15, "Zn41–O248": 2.8, "Zn44–O138": 3.47, "Zn47–O216": 3.45, "Zn47–O226": 4.11, "Zn50–O224": 2.89, "Zn53–O129": 3.01, "Zn59–O84": 3.65, "Zn60–O68": 2.9, "Zn60–O129": 2.83, "O61–Al184": 2.7, "O79–Al174": 2.49, "O98–Al154": 2.73, "O106–Al179": 4.25, "O113–Al146": 3.12, "Al141–O219": 2.45, "Al151–O233": 2.39, "Al168–O250": 2.76, "Al171–O205": 2.48, "Al192–O260": 2.39}}, {"eV_higher": 0.2, "net_spin_moment_mu_B": 0, "new_bonds_angstrom": {"Ga6–O258": 1.87, "Ga7–O83": 1.91, "Ga7–C271": 2.04, "Ga8–O130": 2.26, "Ga11–O264": 2.09, "Ga18–O129": 1.94, "Ga19–O116": 2.27, "In24–O258": 2.39, "In25–O134": 2.34, "In25–O205": 2.42, "In25–O216": 2.17, "In29–O203": 2.3, "In36–O64": 2.2, "Zn41–O74": 2.1, "Zn44–O104": 2.05, "Zn44–O253": 2.11, "Zn47–O193": 1.94, "Zn53–O74": 2.15, "Zn58–O257": 2.25, "Zn59–O224": 2.06, "Zn60–O126": 2.08, "O61–Al178": 1.95, "O73–Al151": 1.94, "O82–Al176": 2.13, "O84–C271": 1.26, "O98–Al182": 1.99, "O106–C271": 1.29, "O139–Al141": 1.97, "Al146–O213": 1.87, "Al178–O259": 1.97, "Al183–O225": 1.87, "Al187–O249": 2.21, "O225–H272": 0.97}, "broken_bonds_angstrom": {"Ga3–O74": 3.52, "Ga6–O266": 3.27, "Ga7–O84": 2.82, "Ga7–O225": 3.95, "Ga9–O89": 2.47, "Ga12–O83": 2.38, "Ga13–O258": 3.39, "In22–O64": 3.04, "In24–O263": 3.07, "In29–O104": 3.45, "In36–O70": 3.5, "In38–O241": 3.12, "Zn41–O248": 2.78, "Zn44–O138": 3.45, "Zn47–O216": 3.51, "Zn47–O226": 4.06, "Zn50–O224": 2.93, "Zn53–O129": 2.98, "Zn59–O84": 3.77, "Zn60–O68": 2.87, "Zn60–O129": 2.81, "O61–Al184": 2.77, "O79–Al174": 2.52, "O82–Al149": 2.74, "O98–Al154": 2.75, "O106–Al179": 4.26, "Al141–O219": 2.44, "Al151–O233": 2.54, "Al168–O250": 2.66, "Al171–O205": 2.49, "Al192–O260": 2.43}}, {"eV_higher": 0.23, "net_spin_moment_mu_B": 0, "new_bonds_angstrom": {"Ga6–O258": 1.86, "Ga7–O83": 1.93, "Ga7–O117": 2.16, "Ga7–C271": 2.06, "Ga8–O130": 2.21, "Ga11–O264": 2.14, "Ga18–O129": 1.95, "Ga19–O116": 2.26, "In24–O258": 2.39, "In25–O205": 2.34, "In25–O216": 2.21, "In29–O203": 2.3, "In36–O64": 2.2, "Zn41–O74": 2.09, "Zn44–O104": 2.05, "Zn44–O253": 2.09, "Zn47–O193": 1.94, "Zn53–O74": 2.14, "Zn58–O257": 2.24, "Zn59–O224": 2.06, "Zn60–O126": 2.08, "O61–Al178": 1.9, "O73–Al151": 1.94, "O82–Al176": 2.09, "O84–C271": 1.28, "O98–Al182": 1.96, "O106–C271": 1.26, "O115–H272": 0.97, "O139–Al141": 1.96, "Al146–O213": 1.83, "Al167–O200": 2.09, "Al178–O259": 2.0, "Al183–O225": 1.81, "Al187–O249": 2.17}, "broken_bonds_angstrom": {"Ga3–O74": 3.51, "Ga6–O266": 3.28, "Ga7–O84": 2.9, "Ga7–O225": 3.81, "Ga9–O89": 2.51, "Ga12–O83": 2.3, "Ga13–O258": 3.39, "In22–O64": 3.05, "In24–O263": 3.08, "In29–O104": 3.46, "In36–O70": 3.48, "In38–O241": 3.11, "Zn41–O248": 2.76, "Zn44–O138": 3.46, "Zn47–O216": 3.54, "Zn47–O226": 4.08, "Zn50–O224": 2.94, "Zn53–O129": 2.96, "Zn59–O84": 3.77, "Zn60–O68": 2.87, "Zn60–O129": 2.81, "O61–Al184": 2.82, "O79–Al174": 2.53, "O82–Al149": 2.75, "O98–Al154": 2.82, "O106–Al179": 4.19, "Al141–O219": 2.51, "Al151–O233": 2.52, "Al168–O250": 2.73, "Al171–O205": 2.48, "Al184–O200": 2.67, "Al192–O260": 2.46}}, {"eV_higher": 0.51, "net_spin_moment_mu_B": 0, "new_bonds_angstrom": {"Ga6–O258": 1.85, "Ga7–O117": 1.86, "Ga11–O264": 2.2, "In25–O134": 2.22, "In25–O204": 2.29, "In29–O203": 2.23, "In36–O64": 2.2, "Zn41–O74": 2.07, "Zn44–O104": 2.08, "Zn47–O193": 2.26, "Zn59–O224": 1.97, "Zn60–O126": 2.19, "O73–Al151": 1.97, "O84–C271": 1.42, "O106–C271": 1.4, "O139–Al141": 2.0, "Al146–O213": 1.95, "Al178–O259": 1.78, "Al187–O249": 2.2, "O225–C271": 1.39, "C271–H272": 1.08}, "broken_bonds_angstrom": {"Ga3–O74": 3.24, "Ga6–O266": 3.33, "Ga7–O225": 2.68, "Ga9–O89": 2.54, "Ga12–O259": 2.5, "Ga13–O258": 3.3, "In22–O64": 3.09, "In29–O104": 3.47, "In29–O245": 3.45, "In31–O117": 3.3, "In36–O70": 3.45, "Zn41–O248": 2.81, "Zn44–O138": 3.19, "Zn47–O226": 3.42, "Zn50–O224": 2.91, "Zn59–O84": 4.57, "Zn60–O68": 2.68, "O106–Al179": 3.64, "Al141–O219": 2.34, "Al151–O233": 2.37}}, {"eV_higher": 1.44, "net_spin_moment_mu_B": 0, "new_bonds_angstrom": {"Ga6–O258": 1.83, "Ga7–O117": 1.91, "Ga10–O74": 2.17, "In25–O134": 2.25, "In25–O204": 2.17, "In36–O64": 2.28, "Zn44–O104": 2.25, "Zn57–O247": 2.16, "Zn59–O224": 1.91, "O71–Al183": 2.02, "O106–C271": 1.27, "Al146–O213": 1.91, "Al178–O259": 1.76, "O225–C271": 1.27, "C271–H272": 1.09}, "broken_bonds_angstrom": {"Ga3–O74": 2.93, "Ga6–O266": 3.39, "Ga7–O225": 3.42, "Ga12–O259": 2.77, "Ga13–O258": 3.13, "In22–O64": 2.84, "In31–O117": 3.4, "In36–O70": 3.51, "Zn50–O224": 3.0, "Zn57–O140": 2.92, "Zn59–O84": 4.42, "Zn59–O241": 2.54, "Zn60–O95": 2.46, "O82–Al171": 2.52, "O106–Al179": 3.39}}, {"eV_higher": 1.53, "net_spin_moment_mu_B": 0, "new_bonds_angstrom": {"Ga6–O258": 2.07, "Ga7–O117": 1.86, "In25–O130": 2.32, "In25–O134": 2.32, "In25–C271": 2.15, "Zn44–O104": 2.19, "Zn59–O224": 2.15, "O71–Al183": 1.95, "O73–Al151": 1.98, "O139–Al141": 2.04, "Al146–O213": 1.94, "Al178–O259": 1.82, "O205–H272": 0.97, "O225–C271": 1.25, "O229–C271": 1.29}, "broken_bonds_angstrom": {"Ga7–O225": 3.97, "Ga12–O259": 2.68, "In25–O225": 3.04, "In25–O229": 2.9, "In31–O117": 3.75, "In40–O130": 3.4, "Zn59–O84": 3.8, "Al151–O233": 2.49, "Al171–O205": 2.69, "Al172–O229": 2.56, "Al176–O228": 2.55}}, {"eV_higher": 1.95, "net_spin_moment_mu_B": 0, "new_bonds_angstrom": {"Ga6–O258": 2.08, "Ga7–O117": 1.86, "In25–O130": 2.24, "In25–O134": 2.32, "In25–C271": 2.16, "Zn44–O104": 2.15, "Zn59–O224": 2.19, "O73–Al151": 1.94, "O111–Al186": 1.9, "O133–H272": 1.0, "O139–Al141": 2.01, "Al146–O213": 1.92, "Al178–O259": 1.81, "O225–C271": 1.24, "O229–C271": 1.3}, "broken_bonds_angstrom": {"Ga7–O225": 3.75, "Ga12–O259": 2.74, "In25–O225": 3.07, "In25–O229": 2.91, "In31–O117": 3.82, "In40–O130": 3.34, "Zn59–O84": 3.76, "O82–Al171": 2.67, "O133–Al186": 2.39, "Al151–O233": 2.48, "Al172–O229": 2.6, "Al176–O228": 2.57}}, {"eV_higher": 2.45, "net_spin_moment_mu_B": 0, "new_bonds_angstrom": {"Ga6–O258": 2.09, "Ga7–O117": 1.86, "In25–O130": 2.26, "In25–O134": 2.33, "In25–C271": 2.16, "Zn44–O104": 2.17, "Zn59–O224": 2.2, "O71–Al183": 1.95, "O73–Al151": 1.99, "O139–Al141": 2.06, "Al146–O213": 1.96, "Al178–O259": 1.82, "O220–H272": 1.0, "O225–C271": 1.26, "O229–C271": 1.29}, "broken_bonds_angstrom": {"Ga7–O225": 4.05, "Ga12–O259": 2.68, "In25–O225": 3.08, "In25–O229": 2.94, "In31–O117": 3.78, "In40–O130": 3.4, "Zn59–O84": 3.8, "O82–Al153": 2.35, "Al151–O233": 2.47, "Al172–O229": 2.55}}, {"eV_higher": 3.21, "net_spin_moment_mu_B": 0, "new_bonds_angstrom": {"Ga6–O258": 2.06, "Ga7–O117": 1.87, "Ga8–O130": 2.15, "In25–O130": 2.43, "In25–O134": 2.37, "In25–C271": 2.15, "Zn44–O104": 2.19, "Zn59–O224": 2.15, "O73–Al151": 1.97, "O139–Al141": 2.06, "Al146–O213": 1.92, "Al178–O259": 1.82, "O204–H272": 0.97, "O225–C271": 1.24, "O229–C271": 1.29}, "broken_bonds_angstrom": {"Ga7–O225": 3.96, "Ga12–O259": 2.6, "In25–O225": 2.99, "In25–O229": 2.95, "In31–O117": 3.69, "In40–O130": 3.48, "Zn59–O84": 3.8, "O82–Al153": 2.63, "Al151–O233": 2.5, "Al172–O229": 2.64}}]}, "charge +4": {"r²SCAN": [{"eV_higher": 0.35, "net_spin_moment_mu_B": 1, "new_bonds_angstrom": {"Ga6–O258": 1.89, "Ga7–O117": 1.92, "Ga10–O74": 2.17, "In25–O134": 2.28, "In25–O204": 2.22, "Zn44–O104": 2.27, "Zn57–O247": 2.2, "Zn59–O224": 1.96, "O106–C271": 1.37, "Al146–O213": 1.95, "Al178–O259": 1.78, "O225–C271": 1.36, "C271–H272": 1.1}, "broken_bonds_angstrom": {"Ga3–O74": 2.88, "Ga6–O266": 3.17, "Ga7–O225": 3.2, "Ga12–O259": 2.78, "In31–O117": 3.34, "Zn50–O224": 2.85, "Zn57–O140": 2.69, "Zn59–O84": 4.01, "O106–Al179": 3.42}}]}, "charge +3": {"r²SCAN": [{"eV_higher": 0.49, "net_spin_moment_mu_B": 0, "new_bonds_angstrom": {"Ga6–O258": 2.06, "Ga7–O117": 1.85, "In25–O134": 2.3, "In25–O204": 2.38, "In25–C271": 2.2, "Zn44–O104": 2.17, "Zn59–O224": 2.1, "O84–H272": 0.99, "Al146–O213": 1.91, "Al146–C271": 2.06, "Al178–O259": 1.82, "Al183–O225": 1.81, "O225–C271": 1.26}, "broken_bonds_angstrom": {"Ga7–O225": 4.5, "Ga12–O259": 2.55, "In25–O225": 2.91, "In31–O117": 3.29, "Zn59–O84": 4.09, "Al146–O225": 2.67}}, {"eV_higher": 0.54, "net_spin_moment_mu_B": 0, "new_bonds_angstrom": {"Ga6–O258": 2.08, "Ga7–O117": 1.9, "In25–O134": 2.25, "In25–O204": 2.27, "Zn44–O104": 2.2, "Zn59–O224": 2.13, "Al146–O213": 1.9, "Al178–O259": 1.79, "Al183–C271": 2.02, "O225–C271": 1.26, "C271–H272": 1.11}, "broken_bonds_angstrom": {"Ga7–O225": 3.15, "Ga12–O259": 2.67, "In25–O225": 2.56, "In31–O117": 3.52, "Zn59–O84": 3.82, "O82–Al171": 2.38}}, {"eV_higher": 0.78, "net_spin_moment_mu_B": 0, "new_bonds_angstrom": {"Ga6–O258": 2.08, "Ga7–O117": 1.88, "In25–O134": 2.26, "In25–O204": 2.34, "In25–C271": 2.16, "Zn44–O104": 2.22, "Zn59–O224": 2.11, "Al146–O213": 1.91, "Al178–O259": 1.81, "O225–C271": 1.23, "C271–H272": 1.11}, "broken_bonds_angstrom": {"Ga7–O225": 4.02, "Ga12–O259": 2.66, "In25–O225": 3.02, "In31–O117": 3.44, "Zn59–O84": 4.03}}, {"eV_higher": 1.03, "net_spin_moment_mu_B": 0, "new_bonds_angstrom": {"Ga6–O258": 2.09, "Ga7–O117": 1.88, "In25–O134": 2.33, "In25–O204": 2.42, "In25–C271": 2.2, "Zn44–O104": 2.23, "Zn59–O224": 2.12, "Al146–O213": 2.0, "Al146–C271": 2.02, "Al178–O259": 1.8, "Al183–O225": 1.77, "O220–H272": 0.98, "O225–C271": 1.27}, "broken_bonds_angstrom": {"Ga7–O225": 4.65, "Ga12–O259": 2.73, "In25–O225": 2.97, "In31–O117": 3.34, "Zn59–O84": 3.99, "Al146–O225": 2.63}}, {"eV_higher": 1.29, "net_spin_moment_mu_B": 0, "new_bonds_angstrom": {"Ga6–O258": 2.09, "Ga7–O117": 1.89, "In25–O134": 2.31, "In25–O204": 2.36, "Zn44–O104": 2.23, "Zn59–O224": 2.15, "Al146–O213": 1.95, "Al157–C271": 2.07, "Al178–O259": 1.81, "O225–C271": 1.27, "C271–H272": 1.11}, "broken_bonds_angstrom": {"Ga7–O225": 3.25, "Ga12–O259": 2.5, "In31–O117": 3.42, "Zn59–O84": 4.0, "O79–Al174": 2.54, "O98–Al157": 2.74}}, {"eV_higher": 1.35, "net_spin_moment_mu_B": 0, "new_bonds_angstrom": {"Ga6–O258": 2.11, "Ga7–O117": 1.9, "In25–O134": 2.24, "In25–O204": 2.24, "Zn44–O104": 2.26, "Zn59–O224": 2.16, "O71–Al183": 1.89, "Al146–O213": 1.96, "Al157–C271": 1.98, "Al178–O259": 1.8, "O225–C271": 1.26, "C271–H272": 1.11}, "broken_bonds_angstrom": {"Ga7–O225": 3.18, "Ga12–O259": 2.65, "In31–O117": 3.4, "Zn59–O84": 3.9, "O71–Al161": 2.55, "O82–Al171": 2.44, "O98–Al157": 3.2, "Al157–O260": 3.39}}, {"eV_higher": 1.79, "net_spin_moment_mu_B": 0, "new_bonds_angstrom": {"Ga7–O117": 1.86, "In25–O134": 2.24, "In25–O204": 2.37, "Zn44–O104": 2.19, "O84–Al182": 1.98, "Al146–O213": 1.9, "Al146–C271": 2.01, "Al178–O259": 1.8, "O225–C271": 1.29, "C271–H272": 1.11}, "broken_bonds_angstrom": {"Ga7–O84": 3.28, "Ga12–O259": 2.49, "In25–O225": 2.87, "In31–O117": 3.28, "Al146–O225": 2.88}}]}, "charge +2": {"r²SCAN": [{"eV_higher": 0.29, "net_spin_moment_mu_B": 1, "new_bonds_angstrom": {"Ga6–O258": 2.12, "Ga7–O117": 1.89, "In25–O134": 2.25, "In25–O204": 2.38, "In25–C271": 2.11, "Zn44–O104": 2.19, "Zn59–O224": 2.19, "Al146–O213": 1.89, "Al178–O259": 1.82, "Al183–O225": 1.87, "O225–C271": 1.38, "C271–H272": 1.08}, "broken_bonds_angstrom": {"Ga7–O225": 4.25, "Ga12–O259": 2.57, "In25–O225": 2.97, "In31–O117": 3.41, "Zn44–O138": 2.43, "Zn59–O84": 3.69}}, {"eV_higher": 0.57, "net_spin_moment_mu_B": 1, "new_bonds_angstrom": {"Ga6–O258": 2.11, "Ga7–O117": 1.9, "In25–O134": 2.29, "In25–O204": 2.32, "Zn44–O104": 2.25, "Zn59–O224": 2.19, "Al146–O213": 1.97, "Al157–C271": 2.0, "Al178–O259": 1.79, "Al183–C271": 2.13, "O225–C271": 1.37, "C271–H272": 1.1}, "broken_bonds_angstrom": {"Ga7–O225": 3.09, "Ga12–O259": 2.64, "In31–O117": 3.36, "Zn59–O84": 3.81, "O98–Al157": 3.1, "Al157–O260": 3.19}}, {"eV_higher": 0.62, "net_spin_moment_mu_B": 1, "new_bonds_angstrom": {"In25–C271": 2.13, "Zn44–O104": 2.17, "Al178–O259": 1.81, "O229–C271": 1.35, "C271–H272": 1.1}, "broken_bonds_angstrom": {"Ga12–O259": 2.69, "In25–O229": 3.0, "Al172–O229": 2.34}}, {"eV_higher": 1.16, "net_spin_moment_mu_B": 1, "new_bonds_angstrom": {"Ga7–O117": 1.85, "Ga14–O225": 2.29, "In25–O134": 2.36, "In25–O204": 2.42, "In25–C271": 2.24, "Zn44–O104": 2.23, "O84–Al182": 1.98, "Al146–O213": 1.95, "Al146–C271": 2.16, "Al178–O259": 1.8, "O225–C271": 1.37, "C271–H272": 1.1}, "broken_bonds_angstrom": {"Ga7–O84": 3.37, "Ga12–O259": 2.55, "In25–O225": 2.94, "In31–O117": 3.14, "Al146–O225": 2.79}}, {"eV_higher": 1.98, "net_spin_moment_mu_B": 1, "new_bonds_angstrom": {"In25–C271": 2.37, "Zn44–O104": 2.24, "Al146–O213": 2.19, "Al178–O259": 1.81, "Al183–C271": 1.93, "O205–C271": 1.43, "C271–H272": 1.07}, "broken_bonds_angstrom": {"Ga12–O259": 2.68, "Al171–O205": 2.49}}]}, "charge +1": {"r²SCAN": [{"eV_higher": 0.23, "net_spin_moment_mu_B": 0, "new_bonds_angstrom": {"Ga6–O258": 2.16, "Ga7–O117": 1.92, "In25–O134": 2.26, "In25–C271": 2.13, "Zn44–O104": 2.22, "Zn59–O224": 2.28, "Al146–O213": 1.95, "Al178–O259": 1.8, "Al183–C271": 2.04, "O225–C271": 1.5, "C271–H272": 1.09}, "broken_bonds_angstrom": {"Ga12–O259": 2.64, "In31–O117": 3.32, "Zn59–O84": 3.38}}, {"eV_higher": 0.33, "net_spin_moment_mu_B": 0, "new_bonds_angstrom": {"Ga7–O117": 1.94, "In25–O134": 2.24, "In25–O204": 2.49, "In25–C271": 2.12, "Zn44–O104": 2.21, "Al146–O213": 1.97, "Al178–O259": 1.8, "Al183–C271": 2.08, "O225–C271": 1.53, "C271–H272": 1.09}, "broken_bonds_angstrom": {"Ga12–O259": 2.67, "In25–O225": 2.59, "In31–O117": 3.31, "Zn59–O266": 3.09}}, {"eV_higher": 0.58, "net_spin_moment_mu_B": 0, "new_bonds_angstrom": {"Ga7–O117": 1.85, "Ga10–O74": 2.25, "Ga14–O115": 2.1, "Ga14–O225": 1.96, "In25–O134": 2.37, "In25–O204": 2.4, "In25–C271": 2.14, "O84–Al182": 1.96, "Al146–O213": 1.96, "Al146–C271": 1.99, "Al178–O259": 1.79, "O225–C271": 1.51, "C271–H272": 1.1}, "broken_bonds_angstrom": {"Ga7–O84": 3.38, "Ga12–O259": 2.65, "Ga14–O138": 2.95, "In25–O225": 2.88, "In31–O117": 3.13, "Al146–O225": 2.66}}, {"eV_higher": 0.76, "net_spin_moment_mu_B": 0, "new_bonds_angstrom": {"Ga8–O130": 2.28, "In25–C271": 2.19, "In39–O117": 2.37, "Zn44–O104": 2.23, "Al146–C271": 2.33, "Al178–O259": 1.82, "Al183–H272": 1.91, "O229–C271": 1.51, "C271–H272": 1.13}, "broken_bonds_angstrom": {"Ga12–O259": 2.65, "In25–O229": 2.87, "In39–O72": 2.91, "O82–Al171": 2.56, "Al172–O229": 2.7}}, {"eV_higher": 1.2, "net_spin_moment_mu_B": 2, "new_bonds_angstrom": {"In25–C271": 2.38, "Zn44–O104": 2.24, "Al178–O259": 1.81, "Al183–C271": 1.96, "C271–H272": 1.08}, "broken_bonds_angstrom": {"Ga12–O259": 2.62}}, {"eV_higher": 1.25, "net_spin_moment_mu_B": 2, "new_bonds_angstrom": {"In25–O204": 2.43, "In25–C271": 2.42, "In39–O117": 2.46, "Zn44–O104": 2.19, "Al178–O259": 1.81, "Al183–C271": 1.96, "C271–H272": 1.08}, "broken_bonds_angstrom": {"Ga12–O259": 2.59, "In39–O72": 2.95}}, {"eV_higher": 2.2, "net_spin_moment_mu_B": 2, "new_bonds_angstrom": {"In25–O204": 2.45, "In25–C271": 2.53, "In39–O117": 2.42, "Al178–C271": 2.03, "Al183–C271": 2.13, "C271–H272": 1.1}, "broken_bonds_angstrom": {"In39–O72": 2.99}}]}, "charge 0": {"HSE06": [{"eV_higher": 0.28, "net_spin_moment_mu_B": 1, "new_bonds_angstrom": {"In21–O72": 2.34, "In25–O204": 2.4, "In25–C271": 2.13, "In39–O117": 2.26, "Zn44–O104": 2.21, "Al178–O259": 1.82, "Al183–C271": 1.92, "C271–H272": 1.08}, "broken_bonds_angstrom": {"Ga12–O259": 2.57, "In25–O229": 2.53, "In39–O72": 3.12, "O82–Al171": 2.42}}], "r²SCAN": [{"eV_higher": 0.31, "net_spin_moment_mu_B": 1, "new_bonds_angstrom": {"In25–O204": 2.38, "In25–C271": 2.14, "In39–O117": 2.27, "Zn44–O104": 2.2, "Al178–O259": 1.82, "Al183–C271": 1.92, "C271–H272": 1.08}, "broken_bonds_angstrom": {"Ga12–O259": 2.62, "In39–O72": 3.08, "O82–Al171": 2.43}}, {"eV_higher": 0.34, "net_spin_moment_mu_B": 1, "new_bonds_angstrom": {"In25–O204": 2.34, "In25–C271": 2.29, "In39–O117": 2.18, "Zn44–O104": 2.19, "Al146–C271": 2.07, "Al178–O259": 1.81, "Al183–C271": 1.96, "C271–H272": 1.09}, "broken_bonds_angstrom": {"Ga12–O259": 2.6, "In25–O117": 2.85, "In39–O72": 3.05}}, {"eV_higher": 0.59, "net_spin_moment_mu_B": 1, "new_bonds_angstrom": {"In25–O204": 2.46, "In25–C271": 2.27, "In39–O117": 2.23, "Al178–C271": 1.96, "Al183–C271": 1.99, "C271–H272": 1.1}, "broken_bonds_angstrom": {"In25–O117": 2.65, "In39–O72": 3.06}}, {"eV_higher": 0.7, "net_spin_moment_mu_B": 1, "new_bonds_angstrom": {"In25–O204": 2.41, "In25–C271": 2.26, "In39–O117": 2.31, "Al178–C271": 2.0, "Al183–C271": 1.95, "C271–H272": 1.09}, "broken_bonds_angstrom": {"In39–O72": 3.07}}, {"eV_higher": 0.77, "net_spin_moment_mu_B": 1, "new_bonds_angstrom": {"Ga8–O130": 2.21, "Ga14–O115": 1.99, "In25–O134": 2.41, "In25–O204": 2.49, "In25–C271": 2.2, "In39–O117": 2.15, "Zn44–O104": 2.21, "O98–Al182": 2.04, "Al146–C271": 2.05, "Al157–C271": 1.97, "Al178–O259": 1.8, "Al183–C271": 2.01, "O225–H272": 1.02}, "broken_bonds_angstrom": {"Ga12–O259": 2.54, "Ga14–O138": 2.76, "In25–O117": 3.14, "In25–O225": 2.51, "In39–O72": 3.06, "O98–Al157": 3.23, "Al157–O260": 3.41}}, {"eV_higher": 0.95, "net_spin_moment_mu_B": 1, "new_bonds_angstrom": {"Ga10–O74": 2.27, "Ga14–O115": 1.99, "In25–O204": 2.44, "In25–C271": 2.27, "In37–O218": 2.44, "In39–O117": 2.15, "Zn44–O104": 2.19, "O98–Al182": 2.08, "Al146–C271": 2.07, "Al157–C271": 1.98, "Al178–O259": 1.79, "Al183–C271": 1.94, "O220–H272": 0.98}, "broken_bonds_angstrom": {"Ga12–O259": 2.72, "Ga14–O138": 2.76, "In22–O65": 2.87, "In25–O117": 2.99, "In37–O100": 2.58, "In39–O72": 3.12, "O98–Al157": 3.18, "Al157–O260": 3.38, "Al168–O250": 2.59}}, {"eV_higher": 1.12, "net_spin_moment_mu_B": 1, "new_bonds_angstrom": {"Ga14–O115": 1.99, "In25–O204": 2.5, "In25–C271": 2.29, "In37–O218": 2.46, "In39–O117": 2.14, "Zn44–O104": 2.2, "O98–Al182": 2.06, "Al146–C271": 2.06, "Al157–C271": 1.97, "Al178–O259": 1.8, "Al183–C271": 2.0, "O213–H272": 0.98}, "broken_bonds_angstrom": {"Ga12–O259": 2.7, "Ga14–O138": 2.7, "In22–O65": 2.77, "In25–O117": 3.09, "In39–O72": 3.09, "O98–Al157": 3.17, "Al157–O260": 3.38, "Al168–O250": 2.66}}]}, "charge −1": {"HSE06": [{"eV_higher": 0.79, "net_spin_moment_mu_B": 0, "new_bonds_angstrom": {"In21–O72": 2.34, "In25–O204": 2.36, "In25–C271": 2.12, "In37–O218": 2.48, "In39–O117": 2.12, "Al178–C271": 1.93, "Al183–C271": 1.91, "C271–H272": 1.1}, "broken_bonds_angstrom": {"In22–O65": 2.96, "In25–O117": 2.9, "In37–O100": 2.63, "In39–O72": 3.1, "O82–Al171": 2.37}}], "r²SCAN": [{"eV_higher": 0.07, "net_spin_moment_mu_B": 0, "new_bonds_angstrom": {"Ga10–O74": 2.28, "Ga14–O115": 1.97, "In25–C271": 2.21, "In37–O218": 2.42, "In39–O117": 2.14, "Zn44–O104": 2.21, "O98–Al182": 2.07, "Al146–C271": 2.09, "Al157–C271": 1.94, "Al178–O259": 1.8, "Al183–C271": 1.99, "C271–H272": 1.09}, "broken_bonds_angstrom": {"Ga12–O259": 2.68, "Ga14–O138": 2.79, "In22–O65": 2.81, "In25–O117": 3.08, "In37–O100": 2.58, "In39–O72": 3.12, "O98–Al157": 3.24, "Al157–O260": 3.42, "Al168–O250": 2.54}}, {"eV_higher": 0.83, "net_spin_moment_mu_B": 0, "new_bonds_angstrom": {"In25–O204": 2.37, "In25–C271": 2.13, "In39–O117": 2.15, "Al178–C271": 1.93, "Al183–C271": 1.91, "C271–H272": 1.1}, "broken_bonds_angstrom": {"In25–O117": 2.85, "In39–O72": 3.05, "O82–Al171": 2.36}}, {"eV_higher": 0.91, "net_spin_moment_mu_B": 0, "new_bonds_angstrom": {"In25–O264": 2.18, "In25–C271": 2.13, "In37–O218": 2.39, "In39–O117": 2.22, "Zn43–O85": 2.24, "Zn44–O104": 2.11, "Al178–O199": 1.8, "Al178–C271": 1.91, "Al183–O229": 1.8, "Al183–C271": 1.86, "C271–H272": 1.09}, "broken_bonds_angstrom": {"In22–O65": 2.99, "In25–O229": 3.74, "In37–O100": 2.85, "In39–O72": 3.22, "Al178–O264": 3.59, "Al183–O199": 3.25}}, {"eV_higher": 1.03, "net_spin_moment_mu_B": 0, "new_bonds_angstrom": {"Ga10–O74": 2.26, "In25–O204": 2.43, "In25–C271": 2.13, "In37–O218": 2.48, "In39–O117": 2.14, "Zn44–O104": 2.21, "Al146–C271": 2.02, "Al178–O259": 1.81, "Al183–C271": 1.91, "C271–H272": 1.1}, "broken_bonds_angstrom": {"Ga12–O259": 2.66, "In22–O65": 2.71, "In25–O117": 3.01, "In39–O72": 3.06, "O82–Al171": 2.38}}, {"eV_higher": 1.42, "net_spin_moment_mu_B": 0, "new_bonds_angstrom": {"In25–C271": 2.1, "In39–O117": 2.32, "Al178–C271": 1.91, "Al183–C271": 1.92, "C271–H272": 1.11}, "broken_bonds_angstrom": {"In25–O229": 2.89, "In39–O72": 3.07}}, {"eV_higher": 1.54, "net_spin_moment_mu_B": 0, "new_bonds_angstrom": {"Ga14–O115": 1.94, "In25–C271": 2.18, "In37–O218": 2.38, "In39–O117": 2.13, "Zn44–O104": 2.22, "O98–Al182": 2.08, "Al146–C271": 2.03, "Al157–C271": 1.9, "Al178–O259": 1.8, "Al183–C271": 1.9, "O220–H272": 0.98}, "broken_bonds_angstrom": {"Ga12–O259": 2.67, "Ga14–O138": 2.83, "In22–O65": 2.93, "In25–O117": 3.35, "In37–O100": 2.66, "In39–O72": 3.13, "O79–Al174": 2.4, "O98–Al157": 3.26, "Al157–O260": 3.4, "Al168–O250": 2.57}}, {"eV_higher": 1.57, "net_spin_moment_mu_B": 0, "new_bonds_angstrom": {"In25–O134": 2.23, "In25–C271": 2.13, "In37–O218": 2.39, "In39–O117": 2.17, "O105–Al153": 2.05, "O113–Al149": 2.19, "Al146–C271": 1.93, "Al178–C271": 1.96, "Al183–C271": 1.94, "O225–H272": 1.01}, "broken_bonds_angstrom": {"In22–O65": 2.95, "In25–O117": 3.05, "In25–O225": 2.81, "In37–O100": 2.79, "In39–O72": 3.24, "O113–Al146": 3.68}}, {"eV_higher": 1.65, "net_spin_moment_mu_B": 0, "new_bonds_angstrom": {"Ga14–O115": 1.93, "In25–C271": 2.1, "In37–O218": 2.49, "In39–O117": 2.13, "Zn44–O104": 2.24, "O98–Al182": 2.05, "Al146–C271": 1.99, "Al157–C271": 1.88, "Al178–O259": 1.82, "Al183–C271": 1.93, "O225–H272": 1.0}, "broken_bonds_angstrom": {"Ga12–O259": 2.43, "Ga14–O138": 2.83, "In25–O117": 3.36, "In25–O225": 2.6, "In37–O100": 2.54, "In39–O72": 3.09, "O79–Al174": 2.43, "O98–Al157": 3.31, "Al157–O260": 3.39}}, {"eV_higher": 1.72, "net_spin_moment_mu_B": 0, "new_bonds_angstrom": {"Ga10–O74": 2.28, "Ga14–O115": 1.94, "In25–C271": 2.14, "In37–O218": 2.38, "In39–O117": 2.13, "Zn44–O104": 2.21, "Al146–C271": 2.02, "Al157–C271": 1.88, "Al178–O259": 1.79, "Al183–C271": 1.89, "O199–H272": 0.98}, "broken_bonds_angstrom": {"Ga12–O259": 2.73, "Ga14–O138": 2.79, "In22–O65": 2.9, "In25–O117": 3.16, "In37–O100": 2.64, "In39–O72": 3.14, "O98–Al157": 3.23, "Al150–O199": 2.33, "Al157–O260": 3.34, "Al168–O250": 2.58}}, {"eV_higher": 2.02, "net_spin_moment_mu_B": 0, "new_bonds_angstrom": {"In25–O134": 2.37, "In25–C271": 2.27, "In37–O218": 2.41, "In39–O117": 2.15, "Zn43–O85": 2.28, "Zn44–O104": 2.23, "O105–Al153": 2.04, "O113–Al149": 2.06, "Al146–C271": 1.98, "Al157–C271": 2.16, "Al178–C271": 1.96, "Al183–C271": 1.93, "O260–H272": 1.0}, "broken_bonds_angstrom": {"In22–O65": 2.9, "In25–O117": 3.18, "In37–O100": 2.63, "In39–O72": 3.21, "O98–Al154": 2.79, "O113–Al146": 3.76, "Al157–O260": 2.98}}, {"eV_higher": 2.53, "net_spin_moment_mu_B": 0, "new_bonds_angstrom": {"In25–O204": 2.32, "In25–C271": 2.12, "In39–O117": 2.13, "O106–H272": 0.97, "Al146–C271": 2.05, "Al178–C271": 1.94, "Al183–C271": 1.91}, "broken_bonds_angstrom": {"In25–O117": 3.18, "In39–O72": 2.94, "O106–Al179": 2.61}}, {"eV_higher": 2.75, "net_spin_moment_mu_B": 0, "new_bonds_angstrom": {"In25–C271": 2.35, "In37–O218": 2.38, "In39–O117": 2.16, "Zn43–O85": 2.29, "Zn44–O104": 2.25, "O105–Al153": 1.98, "O113–Al149": 2.02, "O115–H272": 0.99, "Al146–C271": 1.97, "Al157–C271": 2.15, "Al178–C271": 2.02, "Al183–C271": 1.96}, "broken_bonds_angstrom": {"In22–O65": 3.01, "In25–O117": 3.09, "In37–O100": 2.74, "In39–O72": 3.23, "O98–Al154": 2.89, "O113–Al146": 3.83, "O115–Al157": 2.38, "Al157–O260": 2.76}}]}}, "charges_tried_and_not_held_with_the_passivant": {"r²SCAN": {"−3": "an electron lay in the stack's own empty states, wholly or in part"}}, "run_times": ["r²SCAN relaxation in our DFT code, 34 runs (270 to 271 atoms): 71 to 609 s each on 16 vCPUs (AMD EPYC).", "search of the defect's forms with the learned potential PET-MAD, 7 runs (270 to 271 atoms): 305 to 1,569 s each on 16 vCPUs (AMD EPYC, Intel Xeon).", "r²SCAN single point with a search for lower states in our DFT code, 5 runs (270 to 271 atoms): 123 to 155 s each on 16 vCPUs (AMD EPYC).", "r²SCAN rough single points on the proposed forms in our DFT code, 23 runs (270 to 271 atoms): 53 to 350 s each on 16 vCPUs (AMD EPYC, AMD EPYC 9755, Intel Xeon 6975P-C, Intel Xeon Platinum 8124M).", "r²SCAN relaxation in our DFT code, 216 runs (270 to 271 atoms): 11 to 62 s each on one H100.", "relaxations with a learned potential, and not DFT, 51 runs (270 to 271 atoms): 6 to 45 s each on one shared H100.", "r²SCAN single point with a search for lower states in our DFT code, 39 runs (270 to 271 atoms): 12 to 26 s each on one H100.", "HSE06 relaxation in our DFT code, 2 runs (270 to 271 atoms): 19 to 29 s each on one H200.", "HSE06 single point with a search for lower states in our DFT code (270 atoms): 35 s on one H200.", "HSE06 relaxation in our DFT code, 38 runs (270 to 271 atoms): 18 to 84 s each on one H100.", "HSE06 single point with a search for lower states in our DFT code, 31 runs (270 to 271 atoms): 37 to 62 s each on one H100.", "HISS single point with a search for lower states in our DFT code, 18 runs (270 to 271 atoms): 52 to 103 s each on one H100.", "TASK single point with a search for lower states in our DFT code, 17 runs (270 to 271 atoms): 13 to 19 s each on one H100.", "TASK single point with a search for lower states in our DFT code (270 atoms): 129 s on 16 vCPUs (AMD EPYC).", "r²SCAN displacements of hydrogen in our DFT code (271 atoms): 927 s on 16 vCPUs (AMD EPYC 9755).", "HSE06 relaxation in our DFT code (271 atoms): 598 s on 16 vCPUs (AMD EPYC).", "HSE06 relaxation in our DFT code (271 atoms): 389 s on 32 vCPUs (AMD EPYC).", "HSE06 single point with a search for lower states in our DFT code, 2 runs (271 atoms): 563 to 644 s each on 32 vCPUs (AMD EPYC)."]}